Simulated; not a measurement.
{"series": "Quadrupole couplings: added H atoms in amorphous In–Ga–Zn oxide (In:Ga:Zn = 2:1:2)", "what_changes": "the site", "about": "These values are gathered from the members' own records, and the series may have further members that aren't given here. A pair of members is compared in the methods that have both. The methods disagree on it if two put it in opposite orders, each by more than any stated margin, and it's otherwise too close to tell if one is within that margin. Signs are counted likewise. A percentage is null where the mean size is within the margin. Agreement between methods doesn't show that they're right.", "quantities": [{"quantity": "the size of ⁷¹Ga's C_Q at a metal with a share of the trapped electrons at charge −1 (with two electrons trapped on metals), in MHz", "methods_and_checks": ["Plane-wave PAW DFT in VASP 6.6.1, with the potentials In_d, Ga_d_GW, Zn, O and H, at 450 eV, in a periodic amorphous cell of about 72 metal atoms, made self-consistent at the one k-point (¼, ¼, ¼). Each run begins with a rough one in PBEsol, which in a charged cell gives a BRMIX warning, as it starts from neutral atoms. Every run is a single point at a structure that r²SCAN relaxed in our DFT code, in a cell that a learned potential had quenched. A defect's structure is a minimum from a search about one site. It needn't be the lowest there, nor its charge the stable one. The cell has one defect for about 100 O, and a uniform background cancels any charge. Its O are matched to the perfect film's by the least movement, which also names any vacant site, and a distance from the defect is from the nearest of that site and its H. r²SCAN and LAK are meta-GGAs, and HSE06 is a screened hybrid. A quadrupole coupling, as NMR sees it, is C_Q = eQV_zz/h, where V_zz is the largest principal value in size of the electric field gradient at the nucleus, with the atoms at rest and no spin. η is that tensor's asymmetry, from 0 to 1, and near 1 the sign of C_Q means little. Q is 2.85783 for ²H, −25.58 for ¹⁷O, 772 for ¹¹⁵In, 107 for ⁷¹Ga and 122 for ⁶⁷Zn, in mb (Pyykkö, Mol. Phys. 116, 1328, 2018), the last good to 8%. The cores are frozen, so their polarisation is left out. The atoms described are any H, any hydroxyl's O, the nearest metal to any H on metal and, where electrons are trapped, the nearby metal or pair of metals whose spheres gain most s electrons in r²SCAN. Beside an H, those must also match the metals that hold the electrons in our DFT code. If that leaves no O or no metal, the most changed one is added, which is that within 4 Å whose 1s level the defect moves most, up or down. In, Ga and Zn count as bonded to O within 2.65, 2.35 and 2.5 Å, and to H within 2.45, 2.2 and 2.25, and H to O within 1.3. Against PySCF's r²SCAN with all electrons in 11 small molecules, the gradients at In, Ga and Zn were on average 10 to 12% too small with the usual potentials, and 2 to 4% with semicore ones, which free the next s and p shells. With either they were about 4% too small at O, and 3% too large at H. In four cells of amorphous InGaZnO₄, semicore potentials raised In's by 10%, Ga's by 9% and Zn's by 4%. No value here is corrected for that. In five defects' cells with the usual potentials, a cutoff of 600 eV or four k-points moved an element's in r²SCAN by under 1% on average. No larger cell was tried, and no second code has repeated a film. Against seven measured couplings of Zn, Ga and O in crystalline oxides and hydroxides, r²SCAN's median miss was 20%, which misses our bar of 15%, LAK's 20% and HSE06's 18%. r²SCAN's were 20 to 26% too small at three Ga, 43% at the one Zn, and up to 17% too large at three O. With semicore potentials, which we tried afterwards, its median miss was 18%. We found none at In or H, or in a film."], "members": [{"member": "cell 1, site 73, Ga 30 (4 O)", "note": "Its form is shallow in r²SCAN, and may ionise in a larger cell. Its form leaves a lasting rearrangement of the film. Its form is of a sort that in HSE06 is almost never as stable as charge +1, except in Ga-rich films with no In.", "r²SCAN": 8.7, "LAK": 8.6, "HSE06": 9.2}, {"member": "cell 1, site 81, Ga 36 (3 O)", "note": "Its form is of a sort that in HSE06 is almost never as stable as charge +1, except in Ga-rich films with no In.", "r²SCAN": 10.9, "LAK": 12.4, "HSE06": 11.6}, {"note": "Its form leaves a lasting rearrangement of the film. Its form is of a sort that in HSE06 is almost never as stable as charge +1, except in Ga-rich films with no In."}, {"note": "Its form leaves a lasting rearrangement of the film. Its form is of a sort that in HSE06 is almost never as stable as charge +1, except in Ga-rich films with no In."}]}, {"quantity": "the size of ⁷¹Ga's C_Q at the most changed metal within 4 Å at charge +1, in MHz", "methods_and_checks": ["Plane-wave PAW DFT in VASP 6.6.1, with the potentials In_d, Ga_d_GW, Zn, O and H, at 450 eV, in a periodic amorphous cell of about 72 metal atoms, made self-consistent at the one k-point (¼, ¼, ¼). Each run begins with a rough one in PBEsol, which in a charged cell gives a BRMIX warning, as it starts from neutral atoms. Every run is a single point at a structure that r²SCAN relaxed in our DFT code, in a cell that a learned potential had quenched. A defect's structure is a minimum from a search about one site. It needn't be the lowest there, nor its charge the stable one. The cell has one defect for about 100 O, and a uniform background cancels any charge. Its O are matched to the perfect film's by the least movement, which also names any vacant site, and a distance from the defect is from the nearest of that site and its H. r²SCAN and LAK are meta-GGAs, and HSE06 is a screened hybrid. A quadrupole coupling, as NMR sees it, is C_Q = eQV_zz/h, where V_zz is the largest principal value in size of the electric field gradient at the nucleus, with the atoms at rest and no spin. η is that tensor's asymmetry, from 0 to 1, and near 1 the sign of C_Q means little. Q is 2.85783 for ²H, −25.58 for ¹⁷O, 772 for ¹¹⁵In, 107 for ⁷¹Ga and 122 for ⁶⁷Zn, in mb (Pyykkö, Mol. Phys. 116, 1328, 2018), the last good to 8%. The cores are frozen, so their polarisation is left out. The atoms described are any H, any hydroxyl's O, the nearest metal to any H on metal and, where electrons are trapped, the nearby metal or pair of metals whose spheres gain most s electrons in r²SCAN. Beside an H, those must also match the metals that hold the electrons in our DFT code. If that leaves no O or no metal, the most changed one is added, which is that within 4 Å whose 1s level the defect moves most, up or down. In, Ga and Zn count as bonded to O within 2.65, 2.35 and 2.5 Å, and to H within 2.45, 2.2 and 2.25, and H to O within 1.3. Against PySCF's r²SCAN with all electrons in 11 small molecules, the gradients at In, Ga and Zn were on average 10 to 12% too small with the usual potentials, and 2 to 4% with semicore ones, which free the next s and p shells. With either they were about 4% too small at O, and 3% too large at H. In four cells of amorphous InGaZnO₄, semicore potentials raised In's by 10%, Ga's by 9% and Zn's by 4%. No value here is corrected for that. In five defects' cells with the usual potentials, a cutoff of 600 eV or four k-points moved an element's in r²SCAN by under 1% on average. No larger cell was tried, and no second code has repeated a film. Against seven measured couplings of Zn, Ga and O in crystalline oxides and hydroxides, r²SCAN's median miss was 20%, which misses our bar of 15%, LAK's 20% and HSE06's 18%. r²SCAN's were 20 to 26% too small at three Ga, 43% at the one Zn, and up to 17% too large at three O. With semicore potentials, which we tried afterwards, its median miss was 18%. We found none at In or H, or in a film."], "members": [{"member": "cell 1, site 73, Ga 30 (5 O)", "note": "Its form leaves a lasting rearrangement of the film.", "r²SCAN": 9.5, "LAK": 9.6, "HSE06": 9.7}, {"member": "cell 5, site 157, Ga 39 (4 O)", "r²SCAN": 32.5, "LAK": 32.7, "HSE06": 33.8}], "agreement": {"margin": 0.2, "all methods": {"on_each_member's_sign": {"agree": 2, "disagree": 0}, "on_each_pair's_order": {"agree": 1, "disagree": 0}}, "LAK against r²SCAN": {"on_each_member's_sign": {"agree": 2, "disagree": 0}, "on_each_pair's_order": {"agree": 1, "disagree": 0}, "mean_difference": 0.15, "mean_absolute_difference_as_percent_of_the_mean_size": 0.7, "mean_absolute_difference_in_changes_between_members_as_percent_of_their_mean_size": 0.4}, "HSE06 against r²SCAN": {"on_each_member's_sign": {"agree": 2, "disagree": 0}, "on_each_pair's_order": {"agree": 1, "disagree": 0}, "mean_difference": 0.75, "mean_absolute_difference_as_percent_of_the_mean_size": 3.6, "mean_absolute_difference_in_changes_between_members_as_percent_of_their_mean_size": 4.8}}}, {"quantity": "the size of ²H's C_Q at a hydroxyl's H at charge +1, in MHz", "methods_and_checks": ["Plane-wave PAW DFT in VASP 6.6.1, with the potentials In_d, Ga_d_GW, Zn, O and H, at 450 eV, in a periodic amorphous cell of about 72 metal atoms, made self-consistent at the one k-point (¼, ¼, ¼). Each run begins with a rough one in PBEsol, which in a charged cell gives a BRMIX warning, as it starts from neutral atoms. Every run is a single point at a structure that r²SCAN relaxed in our DFT code, in a cell that a learned potential had quenched. A defect's structure is a minimum from a search about one site. It needn't be the lowest there, nor its charge the stable one. The cell has one defect for about 100 O, and a uniform background cancels any charge. Its O are matched to the perfect film's by the least movement, which also names any vacant site, and a distance from the defect is from the nearest of that site and its H. r²SCAN and LAK are meta-GGAs, and HSE06 is a screened hybrid. A quadrupole coupling, as NMR sees it, is C_Q = eQV_zz/h, where V_zz is the largest principal value in size of the electric field gradient at the nucleus, with the atoms at rest and no spin. η is that tensor's asymmetry, from 0 to 1, and near 1 the sign of C_Q means little. Q is 2.85783 for ²H, −25.58 for ¹⁷O, 772 for ¹¹⁵In, 107 for ⁷¹Ga and 122 for ⁶⁷Zn, in mb (Pyykkö, Mol. Phys. 116, 1328, 2018), the last good to 8%. The cores are frozen, so their polarisation is left out. The atoms described are any H, any hydroxyl's O, the nearest metal to any H on metal and, where electrons are trapped, the nearby metal or pair of metals whose spheres gain most s electrons in r²SCAN. Beside an H, those must also match the metals that hold the electrons in our DFT code. If that leaves no O or no metal, the most changed one is added, which is that within 4 Å whose 1s level the defect moves most, up or down. In, Ga and Zn count as bonded to O within 2.65, 2.35 and 2.5 Å, and to H within 2.45, 2.2 and 2.25, and H to O within 1.3. Against PySCF's r²SCAN with all electrons in 11 small molecules, the gradients at In, Ga and Zn were on average 10 to 12% too small with the usual potentials, and 2 to 4% with semicore ones, which free the next s and p shells. With either they were about 4% too small at O, and 3% too large at H. In four cells of amorphous InGaZnO₄, semicore potentials raised In's by 10%, Ga's by 9% and Zn's by 4%. No value here is corrected for that. In five defects' cells with the usual potentials, a cutoff of 600 eV or four k-points moved an element's in r²SCAN by under 1% on average. No larger cell was tried, and no second code has repeated a film. Against seven measured couplings of Zn, Ga and O in crystalline oxides and hydroxides, r²SCAN's median miss was 20%, which misses our bar of 15%, LAK's 20% and HSE06's 18%. r²SCAN's were 20 to 26% too small at three Ga, 43% at the one Zn, and up to 17% too large at three O. With semicore potentials, which we tried afterwards, its median miss was 18%. We found none at In or H, or in a film."], "members": [{"note": "Its form leaves a lasting rearrangement of the film.", "r²SCAN": 0.204, "LAK": 0.203, "HSE06": 0.205}, {"r²SCAN": 0.245}, {"r²SCAN": 0.193, "LAK": 0.191, "HSE06": 0.193}, {"note": "Its form leaves a lasting rearrangement of the film. Its form lies over another that a wider search found at its site.", "r²SCAN": 0.272, "LAK": 0.271, "HSE06": 0.274}, {"note": "Its form lies over another that a wider search found at its site.", "r²SCAN": 0.216, "LAK": 0.214, "HSE06": 0.217}, {"r²SCAN": 0.232, "LAK": 0.231, "HSE06": 0.233}, {"r²SCAN": 0.299, "LAK": 0.299, "HSE06": 0.3}, {"r²SCAN": 0.149, "LAK": 0.144, "HSE06": 0.148}, {"note": "Its form relaxes to another structure in HSE06.", "r²SCAN": 0.242, "LAK": 0.24, "HSE06": 0.242}, {"r²SCAN": 0.236, "LAK": 0.235, "HSE06": 0.237}, {"note": "Its form leaves a lasting rearrangement of the film.", "r²SCAN": 0.178, "LAK": 0.175, "HSE06": 0.178}, {"r²SCAN": 0.27, "LAK": 0.271, "HSE06": 0.271}, {"r²SCAN": 0.216, "LAK": 0.215, "HSE06": 0.217}, {"note": "Its form lies over another that a wider search found at its site.", "r²SCAN": 0.256, "LAK": 0.255, "HSE06": 0.257}, {"r²SCAN": 0.176, "LAK": 0.173, "HSE06": 0.175}, {"r²SCAN": 0.172, "LAK": 0.169, "HSE06": 0.172}, {"note": "Its form leaves a lasting rearrangement of the film.", "r²SCAN": 0.183, "LAK": 0.181, "HSE06": 0.184}, {"r²SCAN": 0.131, "LAK": 0.127, "HSE06": 0.131}, {"note": "Its form lies over another that a wider search found at its site.", "r²SCAN": 0.289, "LAK": 0.289, "HSE06": 0.291}, {"note": "Its form leaves a lasting rearrangement of the film. Its form lies over another that a wider search found at its site.", "r²SCAN": 0.292, "LAK": 0.293, "HSE06": 0.294}, {"r²SCAN": 0.191, "LAK": 0.188, "HSE06": 0.192}, {"r²SCAN": 0.245, "HSE06": 0.246}, {"r²SCAN": 0.293, "LAK": 0.294, "HSE06": 0.295}, {"note": "Its form leaves a lasting rearrangement of the film.", "r²SCAN": 0.225, "LAK": 0.224, "HSE06": 0.225}, {"note": "Its form leaves a lasting rearrangement of the film.", "r²SCAN": 0.256, "LAK": 0.255, "HSE06": 0.257}, {"r²SCAN": 0.269, "LAK": 0.269, "HSE06": 0.27}, {"r²SCAN": 0.248, "HSE06": 0.25}, {"note": "Its form leaves a lasting rearrangement of the film.", "r²SCAN": 0.194, "LAK": 0.192, "HSE06": 0.194}]}, {"quantity": "the size of ²H's C_Q at a hydroxyl's H at charge −1 (with two electrons trapped on metals), in MHz", "methods_and_checks": ["Plane-wave PAW DFT in VASP 6.6.1, with the potentials In_d, Ga_d_GW, Zn, O and H, at 450 eV, in a periodic amorphous cell of about 72 metal atoms, made self-consistent at the one k-point (¼, ¼, ¼). Each run begins with a rough one in PBEsol, which in a charged cell gives a BRMIX warning, as it starts from neutral atoms. Every run is a single point at a structure that r²SCAN relaxed in our DFT code, in a cell that a learned potential had quenched. A defect's structure is a minimum from a search about one site. It needn't be the lowest there, nor its charge the stable one. The cell has one defect for about 100 O, and a uniform background cancels any charge. Its O are matched to the perfect film's by the least movement, which also names any vacant site, and a distance from the defect is from the nearest of that site and its H. r²SCAN and LAK are meta-GGAs, and HSE06 is a screened hybrid. A quadrupole coupling, as NMR sees it, is C_Q = eQV_zz/h, where V_zz is the largest principal value in size of the electric field gradient at the nucleus, with the atoms at rest and no spin. η is that tensor's asymmetry, from 0 to 1, and near 1 the sign of C_Q means little. Q is 2.85783 for ²H, −25.58 for ¹⁷O, 772 for ¹¹⁵In, 107 for ⁷¹Ga and 122 for ⁶⁷Zn, in mb (Pyykkö, Mol. Phys. 116, 1328, 2018), the last good to 8%. The cores are frozen, so their polarisation is left out. The atoms described are any H, any hydroxyl's O, the nearest metal to any H on metal and, where electrons are trapped, the nearby metal or pair of metals whose spheres gain most s electrons in r²SCAN. Beside an H, those must also match the metals that hold the electrons in our DFT code. If that leaves no O or no metal, the most changed one is added, which is that within 4 Å whose 1s level the defect moves most, up or down. In, Ga and Zn count as bonded to O within 2.65, 2.35 and 2.5 Å, and to H within 2.45, 2.2 and 2.25, and H to O within 1.3. Against PySCF's r²SCAN with all electrons in 11 small molecules, the gradients at In, Ga and Zn were on average 10 to 12% too small with the usual potentials, and 2 to 4% with semicore ones, which free the next s and p shells. With either they were about 4% too small at O, and 3% too large at H. In four cells of amorphous InGaZnO₄, semicore potentials raised In's by 10%, Ga's by 9% and Zn's by 4%. No value here is corrected for that. In five defects' cells with the usual potentials, a cutoff of 600 eV or four k-points moved an element's in r²SCAN by under 1% on average. No larger cell was tried, and no second code has repeated a film. Against seven measured couplings of Zn, Ga and O in crystalline oxides and hydroxides, r²SCAN's median miss was 20%, which misses our bar of 15%, LAK's 20% and HSE06's 18%. r²SCAN's were 20 to 26% too small at three Ga, 43% at the one Zn, and up to 17% too large at three O. With semicore potentials, which we tried afterwards, its median miss was 18%. We found none at In or H, or in a film."], "members": [{"note": "Its form is shallow in r²SCAN, and may ionise in a larger cell. Its form leaves a lasting rearrangement of the film. Its form is of a sort that in HSE06 is almost never as stable as charge +1, except in Ga-rich films with no In.", "r²SCAN": 0.267, "LAK": 0.266, "HSE06": 0.268}, {"note": "Its form is shallow in r²SCAN, and may ionise in a larger cell. Its form is of a sort that in HSE06 is almost never as stable as charge +1, except in Ga-rich films with no In.", "r²SCAN": 0.246, "LAK": 0.245}, {"note": "Its form is of a sort that in HSE06 is almost never as stable as charge +1, except in Ga-rich films with no In.", "r²SCAN": 0.174, "LAK": 0.17, "HSE06": 0.174}, {"note": "Its form is shallow in r²SCAN, and may ionise in a larger cell. Its form leaves a lasting rearrangement of the film. Its form is of a sort that in HSE06 is almost never as stable as charge +1, except in Ga-rich films with no In."}, {"note": "Its form is shallow in r²SCAN, and may ionise in a larger cell. Its form leaves a lasting rearrangement of the film. Its form is of a sort that in HSE06 is almost never as stable as charge +1, except in Ga-rich films with no In.", "r²SCAN": 0.302, "LAK": 0.303, "HSE06": 0.304}, {"note": "Its form leaves a lasting rearrangement of the film. Its form is of a sort that in HSE06 is almost never as stable as charge +1, except in Ga-rich films with no In.", "r²SCAN": 0.16, "LAK": 0.156, "HSE06": 0.16}, {"note": "Its form is of a sort that in HSE06 is almost never as stable as charge +1, except in Ga-rich films with no In.", "r²SCAN": 0.211, "LAK": 0.209, "HSE06": 0.212}, {"note": "Its form is shallow in r²SCAN, and may ionise in a larger cell. Its form is of a sort that in HSE06 is almost never as stable as charge +1, except in Ga-rich films with no In.", "r²SCAN": 0.243, "LAK": 0.242, "HSE06": 0.245}, {"note": "Its form is shallow in r²SCAN, and may ionise in a larger cell. Its form leaves a lasting rearrangement of the film. Its form lies over another that a wider search found at its site. Its form is of a sort that in HSE06 is almost never as stable as charge +1, except in Ga-rich films with no In.", "r²SCAN": 0.303, "LAK": 0.304, "HSE06": 0.305}, {"note": "Its form is shallow in r²SCAN, and may ionise in a larger cell. Its form is of a sort that in HSE06 is almost never as stable as charge +1, except in Ga-rich films with no In.", "r²SCAN": 0.194, "LAK": 0.19, "HSE06": 0.193}, {"note": "Its form leaves a lasting rearrangement of the film. Its form is of a sort that in HSE06 is almost never as stable as charge +1, except in Ga-rich films with no In.", "r²SCAN": 0.163, "LAK": 0.157, "HSE06": 0.162}, {"note": "Its form leaves a lasting rearrangement of the film. Its form is of a sort that in HSE06 is almost never as stable as charge +1, except in Ga-rich films with no In.", "r²SCAN": 0.183, "LAK": 0.18, "HSE06": 0.183}, {"note": "Its form is shallow in r²SCAN, and may ionise in a larger cell. Its form is of a sort that in HSE06 is almost never as stable as charge +1, except in Ga-rich films with no In.", "r²SCAN": 0.294, "LAK": 0.293, "HSE06": 0.295}, {"note": "Its form is shallow in r²SCAN, and may ionise in a larger cell. Its form leaves a lasting rearrangement of the film. Its form is of a sort that in HSE06 is almost never as stable as charge +1, except in Ga-rich films with no In."}, {"note": "Its form is shallow in r²SCAN, and may ionise in a larger cell. Its form leaves a lasting rearrangement of the film. Its form is of a sort that in HSE06 is almost never as stable as charge +1, except in Ga-rich films with no In.", "r²SCAN": 0.279, "LAK": 0.279, "HSE06": 0.281}, {"note": "Its form is shallow in r²SCAN, and may ionise in a larger cell. Its form leaves a lasting rearrangement of the film. Its form is of a sort that in HSE06 is almost never as stable as charge +1, except in Ga-rich films with no In. Its form relaxes to another structure in HSE06.", "r²SCAN": 0.186, "LAK": 0.183, "HSE06": 0.187}, {"note": "Its form leaves a lasting rearrangement of the film. Its form is of a sort that in HSE06 is almost never as stable as charge +1, except in Ga-rich films with no In.", "r²SCAN": 0.223, "LAK": 0.221, "HSE06": 0.223}, {"note": "Its form leaves a lasting rearrangement of the film. Its form is of a sort that in HSE06 is almost never as stable as charge +1, except in Ga-rich films with no In."}, {"note": "Its form is shallow in r²SCAN, and may ionise in a larger cell. Its form is of a sort that in HSE06 is almost never as stable as charge +1, except in Ga-rich films with no In.", "r²SCAN": 0.264, "LAK": 0.262, "HSE06": 0.265}, {"note": "Its form is shallow in r²SCAN, and may ionise in a larger cell. Its form leaves a lasting rearrangement of the film. Its form lies over another that a wider search found at its site. Its form is of a sort that in HSE06 is almost never as stable as charge +1, except in Ga-rich films with no In.", "r²SCAN": 0.232, "LAK": 0.231, "HSE06": 0.234}, {"note": "Its form is shallow in r²SCAN, and may ionise in a larger cell. Its form leaves a lasting rearrangement of the film. Its form is of a sort that in HSE06 is almost never as stable as charge +1, except in Ga-rich films with no In.", "r²SCAN": 0.141, "LAK": 0.137, "HSE06": 0.141}, {"note": "Its form is shallow in r²SCAN, and may ionise in a larger cell. Its form leaves a lasting rearrangement of the film. Its form lies over another that a wider search found at its site. Its form is of a sort that in HSE06 is almost never as stable as charge +1, except in Ga-rich films with no In.", "r²SCAN": 0.218, "LAK": 0.216, "HSE06": 0.219}, {"note": "Its form leaves a lasting rearrangement of the film. Its form lies over another that a wider search found at its site. Its form is of a sort that in HSE06 is almost never as stable as charge +1, except in Ga-rich films with no In. Its form relaxes to another structure in HSE06.", "r²SCAN": 0.193, "LAK": 0.191, "HSE06": 0.194}, {"note": "Its form leaves a lasting rearrangement of the film. Its form is of a sort that in HSE06 is almost never as stable as charge +1, except in Ga-rich films with no In.", "r²SCAN": 0.219, "LAK": 0.217, "HSE06": 0.22}, {"note": "Its form is of a sort that in HSE06 is almost never as stable as charge +1, except in Ga-rich films with no In.", "r²SCAN": 0.215, "LAK": 0.214, "HSE06": 0.217}, {"note": "Its form is shallow in r²SCAN, and may ionise in a larger cell. Its form lies over another that a wider search found at its site. Its form is of a sort that in HSE06 is almost never as stable as charge +1, except in Ga-rich films with no In.", "r²SCAN": 0.209, "LAK": 0.207, "HSE06": 0.21}, {"note": "Its form is shallow in r²SCAN, and may ionise in a larger cell. Its form leaves a lasting rearrangement of the film. Its form lies over another that a wider search found at its site. Its form is of a sort that in HSE06 is almost never as stable as charge +1, except in Ga-rich films with no In.", "r²SCAN": 0.306, "LAK": 0.306, "HSE06": 0.307}, {"note": "Its form is shallow in r²SCAN, and may ionise in a larger cell. Its form is of a sort that in HSE06 is almost never as stable as charge +1, except in Ga-rich films with no In.", "r²SCAN": 0.264, "LAK": 0.263, "HSE06": 0.266}, {"note": "Its form leaves a lasting rearrangement of the film. Its form is of a sort that in HSE06 is almost never as stable as charge +1, except in Ga-rich films with no In.", "r²SCAN": 0.31, "LAK": 0.311, "HSE06": 0.312}, {"note": "Its form is shallow in r²SCAN, and may ionise in a larger cell. Its form is of a sort that in HSE06 is almost never as stable as charge +1, except in Ga-rich films with no In.", "r²SCAN": 0.289, "LAK": 0.289, "HSE06": 0.29}]}, {"quantity": "the size of ²H's C_Q at an H on metal at charge −1, in MHz", "methods_and_checks": ["Plane-wave PAW DFT in VASP 6.6.1, with the potentials In_d, Ga_d_GW, Zn, O and H, at 450 eV, in a periodic amorphous cell of about 72 metal atoms, made self-consistent at the one k-point (¼, ¼, ¼). Each run begins with a rough one in PBEsol, which in a charged cell gives a BRMIX warning, as it starts from neutral atoms. Every run is a single point at a structure that r²SCAN relaxed in our DFT code, in a cell that a learned potential had quenched. A defect's structure is a minimum from a search about one site. It needn't be the lowest there, nor its charge the stable one. The cell has one defect for about 100 O, and a uniform background cancels any charge. Its O are matched to the perfect film's by the least movement, which also names any vacant site, and a distance from the defect is from the nearest of that site and its H. r²SCAN and LAK are meta-GGAs, and HSE06 is a screened hybrid. A quadrupole coupling, as NMR sees it, is C_Q = eQV_zz/h, where V_zz is the largest principal value in size of the electric field gradient at the nucleus, with the atoms at rest and no spin. η is that tensor's asymmetry, from 0 to 1, and near 1 the sign of C_Q means little. Q is 2.85783 for ²H, −25.58 for ¹⁷O, 772 for ¹¹⁵In, 107 for ⁷¹Ga and 122 for ⁶⁷Zn, in mb (Pyykkö, Mol. Phys. 116, 1328, 2018), the last good to 8%. The cores are frozen, so their polarisation is left out. The atoms described are any H, any hydroxyl's O, the nearest metal to any H on metal and, where electrons are trapped, the nearby metal or pair of metals whose spheres gain most s electrons in r²SCAN. Beside an H, those must also match the metals that hold the electrons in our DFT code. If that leaves no O or no metal, the most changed one is added, which is that within 4 Å whose 1s level the defect moves most, up or down. In, Ga and Zn count as bonded to O within 2.65, 2.35 and 2.5 Å, and to H within 2.45, 2.2 and 2.25, and H to O within 1.3. Against PySCF's r²SCAN with all electrons in 11 small molecules, the gradients at In, Ga and Zn were on average 10 to 12% too small with the usual potentials, and 2 to 4% with semicore ones, which free the next s and p shells. With either they were about 4% too small at O, and 3% too large at H. In four cells of amorphous InGaZnO₄, semicore potentials raised In's by 10%, Ga's by 9% and Zn's by 4%. No value here is corrected for that. In five defects' cells with the usual potentials, a cutoff of 600 eV or four k-points moved an element's in r²SCAN by under 1% on average. No larger cell was tried, and no second code has repeated a film. Against seven measured couplings of Zn, Ga and O in crystalline oxides and hydroxides, r²SCAN's median miss was 20%, which misses our bar of 15%, LAK's 20% and HSE06's 18%. r²SCAN's were 20 to 26% too small at three Ga, 43% at the one Zn, and up to 17% too large at three O. With semicore potentials, which we tried afterwards, its median miss was 18%. We found none at In or H, or in a film."], "members": [{"note": "Its form is of a sort that usually isn't the lowest at this charge.", "r²SCAN": 0.036, "LAK": 0.038, "HSE06": 0.038}, {"note": "Its form is of a sort that usually isn't the lowest at this charge.", "r²SCAN": 0.05, "LAK": 0.052, "HSE06": 0.051}, {"note": "Its form is of a sort that usually isn't the lowest at this charge.", "r²SCAN": 0.048, "LAK": 0.05, "HSE06": 0.05}, {"note": "Its form leaves a lasting rearrangement of the film. Its form is of a sort that usually isn't the lowest at this charge.", "r²SCAN": 0.061, "LAK": 0.063, "HSE06": 0.063}, {"note": "Its form is of a sort that usually isn't the lowest at this charge.", "r²SCAN": 0.044, "LAK": 0.045, "HSE06": 0.045}, {"note": "Its form leaves a lasting rearrangement of the film. Its form is of a sort that usually isn't the lowest at this charge.", "r²SCAN": 0.072, "LAK": 0.074, "HSE06": 0.075}, {"note": "Its form leaves a lasting rearrangement of the film. Its form is of a sort that usually isn't the lowest at this charge.", "r²SCAN": 0.073, "LAK": 0.075, "HSE06": 0.075}, {"note": "Its form is of a sort that usually isn't the lowest at this charge.", "r²SCAN": 0.042, "LAK": 0.044, "HSE06": 0.044}, {"note": "Its form is of a sort that usually isn't the lowest at this charge. Its form relaxes to another structure in HSE06.", "r²SCAN": 0.036, "LAK": 0.037, "HSE06": 0.037}, {"note": "Its form is of a sort that usually isn't the lowest at this charge.", "r²SCAN": 0.061, "LAK": 0.063, "HSE06": 0.063}, {"note": "Its form leaves a lasting rearrangement of the film. Its form is of a sort that usually isn't the lowest at this charge.", "r²SCAN": 0.07, "LAK": 0.072, "HSE06": 0.07}, {"note": "Its form is of a sort that usually isn't the lowest at this charge.", "r²SCAN": 0.077, "LAK": 0.08, "HSE06": 0.079}, {"note": "Its form leaves a lasting rearrangement of the film. Its form is of a sort that usually isn't the lowest at this charge.", "r²SCAN": 0.067, "LAK": 0.069, "HSE06": 0.069}, {"note": "Its form is of a sort that usually isn't the lowest at this charge.", "r²SCAN": 0.077, "LAK": 0.079, "HSE06": 0.079}, {"note": "Its form is of a sort that usually isn't the lowest at this charge.", "r²SCAN": 0.045, "LAK": 0.046, "HSE06": 0.046}, {"note": "Its form is of a sort that usually isn't the lowest at this charge.", "r²SCAN": 0.041, "LAK": 0.043, "HSE06": 0.042}, {"note": "Its form leaves a lasting rearrangement of the film. Its form is of a sort that usually isn't the lowest at this charge.", "r²SCAN": 0.083, "LAK": 0.086, "HSE06": 0.084}, {"note": "Its form leaves a lasting rearrangement of the film. Its form is of a sort that usually isn't the lowest at this charge.", "r²SCAN": 0.085, "LAK": 0.087, "HSE06": 0.087}, {"note": "Its form is of a sort that usually isn't the lowest at this charge.", "r²SCAN": 0.042, "LAK": 0.044, "HSE06": 0.044}, {"note": "Its form is of a sort that usually isn't the lowest at this charge.", "r²SCAN": 0.044, "LAK": 0.045, "HSE06": 0.046}, {"note": "Its form is of a sort that usually isn't the lowest at this charge.", "r²SCAN": 0.053, "LAK": 0.055, "HSE06": 0.055}, {"note": "Its form is of a sort that usually isn't the lowest at this charge.", "r²SCAN": 0.038, "LAK": 0.039, "HSE06": 0.04}, {"note": "Its form is of a sort that usually isn't the lowest at this charge.", "r²SCAN": 0.062, "LAK": 0.064, "HSE06": 0.063}, {"note": "Its form is of a sort that usually isn't the lowest at this charge.", "r²SCAN": 0.069, "LAK": 0.071, "HSE06": 0.071}, {"note": "Its form leaves a lasting rearrangement of the film. Its form is of a sort that usually isn't the lowest at this charge.", "r²SCAN": 0.048, "LAK": 0.051, "HSE06": 0.05}, {"note": "Its form is of a sort that usually isn't the lowest at this charge.", "r²SCAN": 0.064, "LAK": 0.066, "HSE06": 0.066}, {"note": "Its form is of a sort that usually isn't the lowest at this charge.", "r²SCAN": 0.057, "LAK": 0.059, "HSE06": 0.06}, {"note": "Its form is of a sort that usually isn't the lowest at this charge.", "r²SCAN": 0.041, "LAK": 0.043, "HSE06": 0.042}], "agreement": {"margin": 0.002, "all methods": {"on_each_member's_sign": {"disagree": 0}, "on_each_pair's_order": {"agree": 340, "disagree": 0, "too_close_to_tell": 38}}, "LAK against r²SCAN": {"on_each_member's_sign": {"disagree": 0}, "on_each_pair's_order": {"agree": 343, "disagree": 0, "too_close_to_tell": 35}, "mean_difference": 0.00193, "mean_absolute_difference_as_percent_of_the_mean_size": 3.4, "mean_absolute_difference_in_changes_between_members_as_percent_of_their_mean_size": 2.9}, "HSE06 against r²SCAN": {"on_each_member's_sign": {"disagree": 0}, "on_each_pair's_order": {"agree": 344, "disagree": 0, "too_close_to_tell": 34}, "mean_difference": 0.00171, "mean_absolute_difference_as_percent_of_the_mean_size": 3.0, "mean_absolute_difference_in_changes_between_members_as_percent_of_their_mean_size": 3.8}}}, {"quantity": "the size of ¹¹⁵In's C_Q at a metal with a share of the trapped electrons at charge −1 (with two electrons trapped on metals), in MHz", "methods_and_checks": ["Plane-wave PAW DFT in VASP 6.6.1, with the potentials In_d, Ga_d_GW, Zn, O and H, at 450 eV, in a periodic amorphous cell of about 72 metal atoms, made self-consistent at the one k-point (¼, ¼, ¼). Each run begins with a rough one in PBEsol, which in a charged cell gives a BRMIX warning, as it starts from neutral atoms. Every run is a single point at a structure that r²SCAN relaxed in our DFT code, in a cell that a learned potential had quenched. A defect's structure is a minimum from a search about one site. It needn't be the lowest there, nor its charge the stable one. The cell has one defect for about 100 O, and a uniform background cancels any charge. Its O are matched to the perfect film's by the least movement, which also names any vacant site, and a distance from the defect is from the nearest of that site and its H. r²SCAN and LAK are meta-GGAs, and HSE06 is a screened hybrid. A quadrupole coupling, as NMR sees it, is C_Q = eQV_zz/h, where V_zz is the largest principal value in size of the electric field gradient at the nucleus, with the atoms at rest and no spin. η is that tensor's asymmetry, from 0 to 1, and near 1 the sign of C_Q means little. Q is 2.85783 for ²H, −25.58 for ¹⁷O, 772 for ¹¹⁵In, 107 for ⁷¹Ga and 122 for ⁶⁷Zn, in mb (Pyykkö, Mol. Phys. 116, 1328, 2018), the last good to 8%. The cores are frozen, so their polarisation is left out. The atoms described are any H, any hydroxyl's O, the nearest metal to any H on metal and, where electrons are trapped, the nearby metal or pair of metals whose spheres gain most s electrons in r²SCAN. Beside an H, those must also match the metals that hold the electrons in our DFT code. If that leaves no O or no metal, the most changed one is added, which is that within 4 Å whose 1s level the defect moves most, up or down. In, Ga and Zn count as bonded to O within 2.65, 2.35 and 2.5 Å, and to H within 2.45, 2.2 and 2.25, and H to O within 1.3. Against PySCF's r²SCAN with all electrons in 11 small molecules, the gradients at In, Ga and Zn were on average 10 to 12% too small with the usual potentials, and 2 to 4% with semicore ones, which free the next s and p shells. With either they were about 4% too small at O, and 3% too large at H. In four cells of amorphous InGaZnO₄, semicore potentials raised In's by 10%, Ga's by 9% and Zn's by 4%. No value here is corrected for that. In five defects' cells with the usual potentials, a cutoff of 600 eV or four k-points moved an element's in r²SCAN by under 1% on average. No larger cell was tried, and no second code has repeated a film. Against seven measured couplings of Zn, Ga and O in crystalline oxides and hydroxides, r²SCAN's median miss was 20%, which misses our bar of 15%, LAK's 20% and HSE06's 18%. r²SCAN's were 20 to 26% too small at three Ga, 43% at the one Zn, and up to 17% too large at three O. With semicore potentials, which we tried afterwards, its median miss was 18%. We found none at In or H, or in a film."], "members": [{"member": "cell 1, site 73, In 2 (4 O)", "note": "Its form is shallow in r²SCAN, and may ionise in a larger cell. Its form leaves a lasting rearrangement of the film. Its form is of a sort that in HSE06 is almost never as stable as charge +1, except in Ga-rich films with no In.", "r²SCAN": 303.0, "LAK": 321.0, "HSE06": 338.0}, {"member": "cell 1, site 77, In 22 (4 O)", "note": "Its form is shallow in r²SCAN, and may ionise in a larger cell. Its form is of a sort that in HSE06 is almost never as stable as charge +1, except in Ga-rich films with no In.", "r²SCAN": 301.0, "LAK": 311.0, "HSE06": 332.0}, {"member": "cell 1, site 81, In 0 (5 O)", "note": "Its form is of a sort that in HSE06 is almost never as stable as charge +1, except in Ga-rich films with no In.", "r²SCAN": 269.0, "LAK": 276.0, "HSE06": 286.0}, {"member": "cell 1, site 93, In 6 (4 O)", "note": "Its form is shallow in r²SCAN, and may ionise in a larger cell. Its form leaves a lasting rearrangement of the film. Its form is of a sort that in HSE06 is almost never as stable as charge +1, except in Ga-rich films with no In."}, {"member": "cell 2, site 106, In 25 (4 O)", "note": "Its form is shallow in r²SCAN, and may ionise in a larger cell. Its form leaves a lasting rearrangement of the film. Its form is of a sort that in HSE06 is almost never as stable as charge +1, except in Ga-rich films with no In.", "r²SCAN": 287.0, "LAK": 302.0, "HSE06": 309.0}, {"member": "cell 2, site 87, In 1 (3 O)", "note": "Its form leaves a lasting rearrangement of the film. Its form is of a sort that in HSE06 is almost never as stable as charge +1, except in Ga-rich films with no In.", "r²SCAN": 280.0, "LAK": 287.0, "HSE06": 302.0}, {"member": "cell 2, site 93, In 19 (5 O)", "note": "Its form is of a sort that in HSE06 is almost never as stable as charge +1, except in Ga-rich films with no In.", "r²SCAN": 292.0, "LAK": 306.0, "HSE06": 313.0}, {"member": "cell 2, site 93, In 8 (5 O)", "note": "Its form is of a sort that in HSE06 is almost never as stable as charge +1, except in Ga-rich films with no In.", "r²SCAN": 381.0, "LAK": 394.0, "HSE06": 405.0}, {"member": "cell 2, site 97, In 19 (5 O)", "note": "Its form is shallow in r²SCAN, and may ionise in a larger cell. Its form is of a sort that in HSE06 is almost never as stable as charge +1, except in Ga-rich films with no In.", "r²SCAN": 232.0, "LAK": 237.0, "HSE06": 250.0}, {"member": "cell 2, site 97, In 8 (5 O)", "note": "Its form is shallow in r²SCAN, and may ionise in a larger cell. Its form is of a sort that in HSE06 is almost never as stable as charge +1, except in Ga-rich films with no In.", "r²SCAN": 334.0, "LAK": 350.0, "HSE06": 363.0}, {"member": "cell 3, site 115, In 2 (5 O)", "note": "Its form is shallow in r²SCAN, and may ionise in a larger cell. Its form leaves a lasting rearrangement of the film. Its form lies over another that a wider search found at its site. Its form is of a sort that in HSE06 is almost never as stable as charge +1, except in Ga-rich films with no In.", "r²SCAN": 143.0, "LAK": 155.0, "HSE06": 151.0}, {"member": "cell 3, site 115, In 3 (4 O)", "note": "Its form is shallow in r²SCAN, and may ionise in a larger cell. Its form leaves a lasting rearrangement of the film. Its form lies over another that a wider search found at its site. Its form is of a sort that in HSE06 is almost never as stable as charge +1, except in Ga-rich films with no In.", "LAK": 171.0, "HSE06": 171.0}, {"member": "cell 3, site 116, In 1 (4 O)", "note": "Its form leaves a lasting rearrangement of the film. Its form is of a sort that in HSE06 is almost never as stable as charge +1, except in Ga-rich films with no In.", "r²SCAN": 216.0, "LAK": 223.0, "HSE06": 229.0}, {"member": "cell 3, site 116, In 5 (4 O)", "note": "Its form leaves a lasting rearrangement of the film. Its form is of a sort that in HSE06 is almost never as stable as charge +1, except in Ga-rich films with no In.", "r²SCAN": 319.0, "LAK": 334.0, "HSE06": 337.0}, {"member": "cell 3, site 75, In 15 (5 O)", "note": "Its form is shallow in r²SCAN, and may ionise in a larger cell. Its form is of a sort that in HSE06 is almost never as stable as charge +1, except in Ga-rich films with no In.", "r²SCAN": 251.0, "LAK": 265.0, "HSE06": 276.0}, {"note": "Its form is shallow in r²SCAN, and may ionise in a larger cell. Its form leaves a lasting rearrangement of the film. Its form is of a sort that in HSE06 is almost never as stable as charge +1, except in Ga-rich films with no In."}, {"member": "cell 4, site 146, In 0 (4 O)", "note": "Its form is shallow in r²SCAN, and may ionise in a larger cell. Its form leaves a lasting rearrangement of the film. Its form is of a sort that in HSE06 is almost never as stable as charge +1, except in Ga-rich films with no In.", "r²SCAN": 314.0, "LAK": 323.0, "HSE06": 341.0}, {"member": "cell 4, site 157, In 16 (5 O)", "note": "Its form is shallow in r²SCAN, and may ionise in a larger cell. Its form leaves a lasting rearrangement of the film. Its form is of a sort that in HSE06 is almost never as stable as charge +1, except in Ga-rich films with no In. Its form relaxes to another structure in HSE06.", "r²SCAN": 191.0, "LAK": 207.0, "HSE06": 209.0}, {"member": "cell 4, site 157, In 8 (4 O)", "note": "Its form is shallow in r²SCAN, and may ionise in a larger cell. Its form leaves a lasting rearrangement of the film. Its form is of a sort that in HSE06 is almost never as stable as charge +1, except in Ga-rich films with no In. Its form relaxes to another structure in HSE06.", "r²SCAN": 205.0, "LAK": 211.0, "HSE06": 220.0}, {"member": "cell 5, site 126, In 20 (3 O)", "note": "Its form is shallow in r²SCAN, and may ionise in a larger cell. Its form is of a sort that in HSE06 is almost never as stable as charge +1, except in Ga-rich films with no In.", "r²SCAN": 381.0, "LAK": 392.0, "HSE06": 412.0}, {"member": "cell 5, site 157, In 16 (2 O)", "note": "Its form is shallow in r²SCAN, and may ionise in a larger cell. Its form leaves a lasting rearrangement of the film. Its form lies over another that a wider search found at its site. Its form is of a sort that in HSE06 is almost never as stable as charge +1, except in Ga-rich films with no In.", "r²SCAN": 346.0, "LAK": 350.0, "HSE06": 360.0}, {"member": "cell 5, site 157, from a search of the whole cell, In 0 (4 O)", "note": "Its form is shallow in r²SCAN, and may ionise in a larger cell. Its form leaves a lasting rearrangement of the film. Its form is of a sort that in HSE06 is almost never as stable as charge +1, except in Ga-rich films with no In.", "r²SCAN": 206.0, "LAK": 197.0, "HSE06": 213.0}, {"member": "cell 5, site 159, In 21 (4 O)", "note": "Its form is shallow in r²SCAN, and may ionise in a larger cell. Its form leaves a lasting rearrangement of the film. Its form lies over another that a wider search found at its site. Its form is of a sort that in HSE06 is almost never as stable as charge +1, except in Ga-rich films with no In.", "r²SCAN": 308.0, "LAK": 326.0, "HSE06": 332.0}, {"note": "Its form leaves a lasting rearrangement of the film. Its form lies over another that a wider search found at its site. Its form is of a sort that in HSE06 is almost never as stable as charge +1, except in Ga-rich films with no In. Its form relaxes to another structure in HSE06.", "r²SCAN": 425.0, "LAK": 432.0, "HSE06": 452.0}, {"member": "cell 6, site 137, In 23 (5 O)", "note": "Its form leaves a lasting rearrangement of the film. Its form is of a sort that in HSE06 is almost never as stable as charge +1, except in Ga-rich films with no In.", "r²SCAN": 101.0, "LAK": 109.0}, {"member": "cell 6, site 137, In 6 (3 O)", "note": "Its form leaves a lasting rearrangement of the film. Its form is of a sort that in HSE06 is almost never as stable as charge +1, except in Ga-rich films with no In.", "r²SCAN": 306.0, "LAK": 322.0, "HSE06": 326.0}, {"member": "cell 6, site 78, In 15 (4 O)", "note": "Its form is of a sort that in HSE06 is almost never as stable as charge +1, except in Ga-rich films with no In.", "r²SCAN": 320.0, "LAK": 333.0, "HSE06": 345.0}, {"member": "cell 6, site 78, In 3 (4 O)", "note": "Its form is of a sort that in HSE06 is almost never as stable as charge +1, except in Ga-rich films with no In.", "r²SCAN": 118.0, "LAK": 128.0, "HSE06": 128.0}, {"member": "cell 6, site 87, In 15 (4 O)", "note": "Its form is shallow in r²SCAN, and may ionise in a larger cell. Its form lies over another that a wider search found at its site. Its form is of a sort that in HSE06 is almost never as stable as charge +1, except in Ga-rich films with no In.", "r²SCAN": 166.0, "LAK": 174.0, "HSE06": 182.0}, {"member": "cell 6, site 87, In 21 (4 O)", "note": "Its form is shallow in r²SCAN, and may ionise in a larger cell. Its form lies over another that a wider search found at its site. Its form is of a sort that in HSE06 is almost never as stable as charge +1, except in Ga-rich films with no In.", "r²SCAN": 244.0, "LAK": 248.0, "HSE06": 262.0}, {"member": "cell 7, site 105, In 7 (3 O)", "note": "Its form is shallow in r²SCAN, and may ionise in a larger cell. Its form leaves a lasting rearrangement of the film. Its form lies over another that a wider search found at its site. Its form is of a sort that in HSE06 is almost never as stable as charge +1, except in Ga-rich films with no In.", "r²SCAN": 260.0}, {"member": "cell 7, site 113, In 26 (3 O)", "note": "Its form is shallow in r²SCAN, and may ionise in a larger cell. Its form is of a sort that in HSE06 is almost never as stable as charge +1, except in Ga-rich films with no In.", "r²SCAN": 310.0, "LAK": 331.0, "HSE06": 332.0}, {"member": "cell 7, site 159, In 9 (3 O)", "note": "Its form leaves a lasting rearrangement of the film. Its form is of a sort that in HSE06 is almost never as stable as charge +1, except in Ga-rich films with no In.", "r²SCAN": 419.0, "LAK": 428.0, "HSE06": 449.0}, {"member": "cell 7, site 71, In 27 (3 O)", "note": "Its form is shallow in r²SCAN, and may ionise in a larger cell. Its form is of a sort that in HSE06 is almost never as stable as charge +1, except in Ga-rich films with no In.", "r²SCAN": 297.0, "LAK": 305.0, "HSE06": 320.0}]}, {"quantity": "the size of ¹⁷O's C_Q at a hydroxyl's O at charge +1, in MHz", "methods_and_checks": ["Plane-wave PAW DFT in VASP 6.6.1, with the potentials In_d, Ga_d_GW, Zn, O and H, at 450 eV, in a periodic amorphous cell of about 72 metal atoms, made self-consistent at the one k-point (¼, ¼, ¼). Each run begins with a rough one in PBEsol, which in a charged cell gives a BRMIX warning, as it starts from neutral atoms. Every run is a single point at a structure that r²SCAN relaxed in our DFT code, in a cell that a learned potential had quenched. A defect's structure is a minimum from a search about one site. It needn't be the lowest there, nor its charge the stable one. The cell has one defect for about 100 O, and a uniform background cancels any charge. Its O are matched to the perfect film's by the least movement, which also names any vacant site, and a distance from the defect is from the nearest of that site and its H. r²SCAN and LAK are meta-GGAs, and HSE06 is a screened hybrid. A quadrupole coupling, as NMR sees it, is C_Q = eQV_zz/h, where V_zz is the largest principal value in size of the electric field gradient at the nucleus, with the atoms at rest and no spin. η is that tensor's asymmetry, from 0 to 1, and near 1 the sign of C_Q means little. Q is 2.85783 for ²H, −25.58 for ¹⁷O, 772 for ¹¹⁵In, 107 for ⁷¹Ga and 122 for ⁶⁷Zn, in mb (Pyykkö, Mol. Phys. 116, 1328, 2018), the last good to 8%. The cores are frozen, so their polarisation is left out. The atoms described are any H, any hydroxyl's O, the nearest metal to any H on metal and, where electrons are trapped, the nearby metal or pair of metals whose spheres gain most s electrons in r²SCAN. Beside an H, those must also match the metals that hold the electrons in our DFT code. If that leaves no O or no metal, the most changed one is added, which is that within 4 Å whose 1s level the defect moves most, up or down. In, Ga and Zn count as bonded to O within 2.65, 2.35 and 2.5 Å, and to H within 2.45, 2.2 and 2.25, and H to O within 1.3. Against PySCF's r²SCAN with all electrons in 11 small molecules, the gradients at In, Ga and Zn were on average 10 to 12% too small with the usual potentials, and 2 to 4% with semicore ones, which free the next s and p shells. With either they were about 4% too small at O, and 3% too large at H. In four cells of amorphous InGaZnO₄, semicore potentials raised In's by 10%, Ga's by 9% and Zn's by 4%. No value here is corrected for that. In five defects' cells with the usual potentials, a cutoff of 600 eV or four k-points moved an element's in r²SCAN by under 1% on average. No larger cell was tried, and no second code has repeated a film. Against seven measured couplings of Zn, Ga and O in crystalline oxides and hydroxides, r²SCAN's median miss was 20%, which misses our bar of 15%, LAK's 20% and HSE06's 18%. r²SCAN's were 20 to 26% too small at three Ga, 43% at the one Zn, and up to 17% too large at three O. With semicore potentials, which we tried afterwards, its median miss was 18%. We found none at In or H, or in a film."], "members": [{"member": "cell 1, site 73, O 103 (InGaZn)", "note": "Its form leaves a lasting rearrangement of the film.", "r²SCAN": 4.39, "LAK": 4.57, "HSE06": 4.48}, {"member": "cell 1, site 77, O 127 (In2Zn)", "r²SCAN": 4.76, "LAK": 5.03, "HSE06": 4.82}, {"r²SCAN": 4.5, "LAK": 4.83, "HSE06": 4.51}, {"member": "cell 2, site 106, O 153 (Ga2Zn)", "note": "Its form leaves a lasting rearrangement of the film. Its form lies over another that a wider search found at its site.", "r²SCAN": 4.94, "LAK": 5.3, "HSE06": 4.94}, {"member": "cell 2, site 87, O 157 (InZn)", "note": "Its form lies over another that a wider search found at its site.", "r²SCAN": 5.06, "LAK": 5.42, "HSE06": 5.04}, {"member": "cell 2, site 93, O 80 (In2)", "r²SCAN": 5.16, "LAK": 5.06, "HSE06": 5.35}, {"member": "cell 3, site 115, O 120 (In2)", "r²SCAN": 6.64, "LAK": 6.98, "HSE06": 6.61}, {"member": "cell 3, site 116, O 87 (GaZn2)", "r²SCAN": 3.5, "LAK": 3.58, "HSE06": 3.62}, {"member": "cell 3, site 140, O 92 (InZn)", "note": "Its form relaxes to another structure in HSE06.", "r²SCAN": 5.49, "LAK": 5.55}, {"member": "cell 3, site 75, O 154 (InZn)", "r²SCAN": 4.76, "LAK": 5.05, "HSE06": 4.81}, {"note": "Its form leaves a lasting rearrangement of the film.", "r²SCAN": 3.94, "LAK": 4.12, "HSE06": 4.02}, {"member": "cell 4, site 146, O 88 (InZn2)", "r²SCAN": 6.07, "LAK": 6.35, "HSE06": 6.11}, {"r²SCAN": 5.0, "LAK": 5.32, "HSE06": 4.97}, {"member": "cell 4, site 93, O 93 (InZn2)", "note": "Its form lies over another that a wider search found at its site.", "r²SCAN": 5.18, "LAK": 5.45, "HSE06": 5.25}, {"member": "cell 4, site 93, from a later search, O 75 (In2)", "r²SCAN": 6.54, "LAK": 6.35, "HSE06": 6.74}, {"r²SCAN": 4.13, "LAK": 4.36, "HSE06": 4.15}, {"member": "cell 5, site 126, O 126 (In2Ga)", "note": "Its form leaves a lasting rearrangement of the film.", "r²SCAN": 3.69, "LAK": 3.96, "HSE06": 3.68}, {"member": "cell 5, site 157, O 98 (In2Ga)", "r²SCAN": 2.99, "LAK": 3.11, "HSE06": 3.02}, {"member": "cell 5, site 159, O 110 (GaZn2)", "note": "Its form lies over another that a wider search found at its site.", "r²SCAN": 6.8, "LAK": 7.16, "HSE06": 6.76}, {"member": "cell 5, site 159, from a later search, O 158 (InZn2)", "note": "Its form leaves a lasting rearrangement of the film. Its form lies over another that a wider search found at its site.", "r²SCAN": 5.92, "LAK": 6.2, "HSE06": 5.96}, {"r²SCAN": 3.79, "LAK": 4.16, "HSE06": 3.8}, {"member": "cell 6, site 137, O 99 (InZn2)", "LAK": 5.95, "HSE06": 5.66}, {"member": "cell 6, site 78, O 152 (In2Zn)", "r²SCAN": 5.93, "HSE06": 5.89}, {"member": "cell 6, site 87, O 79 (InZn)", "note": "Its form leaves a lasting rearrangement of the film.", "r²SCAN": 6.85, "LAK": 6.53, "HSE06": 7.07}, {"member": "cell 7, site 105, O 128 (Zn3)", "note": "Its form leaves a lasting rearrangement of the film.", "r²SCAN": 5.9, "LAK": 6.21, "HSE06": 5.93}, {"member": "cell 7, site 113, O 113 (GaZn)", "r²SCAN": 6.23, "LAK": 6.43}, {"member": "cell 7, site 159, O 74 (In2)", "r²SCAN": 5.48, "LAK": 5.7, "HSE06": 5.52}, {"member": "cell 7, site 71, O 87 (In2Ga)", "note": "Its form leaves a lasting rearrangement of the film.", "r²SCAN": 4.86, "LAK": 5.11, "HSE06": 4.84}]}, {"quantity": "the size of ¹⁷O's C_Q at the most changed O within 4 Å at charge −1, in MHz", "methods_and_checks": ["Plane-wave PAW DFT in VASP 6.6.1, with the potentials In_d, Ga_d_GW, Zn, O and H, at 450 eV, in a periodic amorphous cell of about 72 metal atoms, made self-consistent at the one k-point (¼, ¼, ¼). Each run begins with a rough one in PBEsol, which in a charged cell gives a BRMIX warning, as it starts from neutral atoms. Every run is a single point at a structure that r²SCAN relaxed in our DFT code, in a cell that a learned potential had quenched. A defect's structure is a minimum from a search about one site. It needn't be the lowest there, nor its charge the stable one. The cell has one defect for about 100 O, and a uniform background cancels any charge. Its O are matched to the perfect film's by the least movement, which also names any vacant site, and a distance from the defect is from the nearest of that site and its H. r²SCAN and LAK are meta-GGAs, and HSE06 is a screened hybrid. A quadrupole coupling, as NMR sees it, is C_Q = eQV_zz/h, where V_zz is the largest principal value in size of the electric field gradient at the nucleus, with the atoms at rest and no spin. η is that tensor's asymmetry, from 0 to 1, and near 1 the sign of C_Q means little. Q is 2.85783 for ²H, −25.58 for ¹⁷O, 772 for ¹¹⁵In, 107 for ⁷¹Ga and 122 for ⁶⁷Zn, in mb (Pyykkö, Mol. Phys. 116, 1328, 2018), the last good to 8%. The cores are frozen, so their polarisation is left out. The atoms described are any H, any hydroxyl's O, the nearest metal to any H on metal and, where electrons are trapped, the nearby metal or pair of metals whose spheres gain most s electrons in r²SCAN. Beside an H, those must also match the metals that hold the electrons in our DFT code. If that leaves no O or no metal, the most changed one is added, which is that within 4 Å whose 1s level the defect moves most, up or down. In, Ga and Zn count as bonded to O within 2.65, 2.35 and 2.5 Å, and to H within 2.45, 2.2 and 2.25, and H to O within 1.3. Against PySCF's r²SCAN with all electrons in 11 small molecules, the gradients at In, Ga and Zn were on average 10 to 12% too small with the usual potentials, and 2 to 4% with semicore ones, which free the next s and p shells. With either they were about 4% too small at O, and 3% too large at H. In four cells of amorphous InGaZnO₄, semicore potentials raised In's by 10%, Ga's by 9% and Zn's by 4%. No value here is corrected for that. In five defects' cells with the usual potentials, a cutoff of 600 eV or four k-points moved an element's in r²SCAN by under 1% on average. No larger cell was tried, and no second code has repeated a film. Against seven measured couplings of Zn, Ga and O in crystalline oxides and hydroxides, r²SCAN's median miss was 20%, which misses our bar of 15%, LAK's 20% and HSE06's 18%. r²SCAN's were 20 to 26% too small at three Ga, 43% at the one Zn, and up to 17% too large at three O. With semicore potentials, which we tried afterwards, its median miss was 18%. We found none at In or H, or in a film."], "members": [{"member": "cell 1, site 73, O 73 (InGaZn)", "note": "Its form is of a sort that usually isn't the lowest at this charge.", "r²SCAN": 3.59, "LAK": 3.31, "HSE06": 3.74}, {"member": "cell 1, site 77, O 79 (In2Ga2)", "note": "Its form is of a sort that usually isn't the lowest at this charge.", "r²SCAN": 2.93, "LAK": 2.85, "HSE06": 3.02}, {"member": "cell 1, site 81, O 112 (InGaZn)", "note": "Its form is of a sort that usually isn't the lowest at this charge.", "r²SCAN": 4.08, "LAK": 3.86, "HSE06": 4.25}, {"member": "cell 1, site 93, O 81 (GaZn2)", "note": "Its form leaves a lasting rearrangement of the film. Its form is of a sort that usually isn't the lowest at this charge.", "r²SCAN": 3.14, "LAK": 3.0, "HSE06": 3.2}, {"member": "cell 2, site 106, O 96 (InZn3)", "note": "Its form is of a sort that usually isn't the lowest at this charge.", "r²SCAN": 3.1, "LAK": 2.98, "HSE06": 3.07}, {"member": "cell 2, site 87, O 84 (In2Zn2)", "note": "Its form leaves a lasting rearrangement of the film. Its form is of a sort that usually isn't the lowest at this charge.", "r²SCAN": 2.04, "LAK": 1.97, "HSE06": 2.06}, {"member": "cell 2, site 93, O 89 (In3Zn)", "note": "Its form leaves a lasting rearrangement of the film. Its form is of a sort that usually isn't the lowest at this charge.", "r²SCAN": 1.98, "LAK": 1.88, "HSE06": 2.0}, {"member": "cell 2, site 97, O 158 (In2Ga)", "note": "Its form is of a sort that usually isn't the lowest at this charge.", "r²SCAN": 4.16, "LAK": 3.81, "HSE06": 4.41}, {"member": "cell 3, site 115, O 101 (In3)", "note": "Its form is of a sort that usually isn't the lowest at this charge. Its form relaxes to another structure in HSE06.", "r²SCAN": 4.73, "LAK": 4.38, "HSE06": 4.99}, {"member": "cell 3, site 116, O 105 (InGaZn)", "note": "Its form is of a sort that usually isn't the lowest at this charge.", "r²SCAN": 4.14, "LAK": 3.88, "HSE06": 4.37}, {"member": "cell 3, site 140, O 153 (InZn3)", "note": "Its form leaves a lasting rearrangement of the film. Its form is of a sort that usually isn't the lowest at this charge.", "r²SCAN": 3.36, "LAK": 3.24, "HSE06": 3.43}, {"member": "cell 3, site 75, O 127 (In3Ga)", "note": "Its form is of a sort that usually isn't the lowest at this charge.", "r²SCAN": 3.6, "LAK": 3.45, "HSE06": 3.72}, {"note": "Its form leaves a lasting rearrangement of the film. Its form is of a sort that usually isn't the lowest at this charge.", "r²SCAN": 2.85, "LAK": 2.62, "HSE06": 3.04}, {"member": "cell 4, site 146, O 85 (InZn3)", "note": "Its form is of a sort that usually isn't the lowest at this charge.", "r²SCAN": 2.4, "LAK": 2.24, "HSE06": 2.59}, {"note": "Its form is of a sort that usually isn't the lowest at this charge.", "r²SCAN": 5.51, "LAK": 5.15, "HSE06": 5.81}, {"note": "Its form is of a sort that usually isn't the lowest at this charge.", "r²SCAN": 4.65, "LAK": 4.22, "HSE06": 4.96}, {"note": "Its form leaves a lasting rearrangement of the film. Its form is of a sort that usually isn't the lowest at this charge.", "r²SCAN": 4.67, "LAK": 4.57, "HSE06": 4.7}, {"member": "cell 5, site 126, O 126 (InGaZn)", "note": "Its form leaves a lasting rearrangement of the film. Its form is of a sort that usually isn't the lowest at this charge.", "r²SCAN": 5.1, "LAK": 4.77, "HSE06": 5.3}, {"member": "cell 5, site 157, O 137 (Ga2Zn)", "note": "Its form is of a sort that usually isn't the lowest at this charge.", "r²SCAN": 5.14, "LAK": 4.81, "HSE06": 5.29}, {"member": "cell 5, site 159, O 159 (GaZn3)", "note": "Its form is of a sort that usually isn't the lowest at this charge.", "r²SCAN": 4.11, "LAK": 3.94, "HSE06": 4.23}, {"note": "Its form is of a sort that usually isn't the lowest at this charge.", "r²SCAN": 4.8, "LAK": 4.51, "HSE06": 4.95}, {"member": "cell 6, site 137, O 101 (InGaZn2)", "note": "Its form is of a sort that usually isn't the lowest at this charge.", "r²SCAN": 2.54, "LAK": 2.39, "HSE06": 2.68}, {"member": "cell 6, site 78, O 78 (InZn3)", "note": "Its form is of a sort that usually isn't the lowest at this charge.", "r²SCAN": 3.46, "LAK": 3.28, "HSE06": 3.65}, {"member": "cell 6, site 87, O 79 (In3)", "note": "Its form is of a sort that usually isn't the lowest at this charge.", "r²SCAN": 2.71, "LAK": 2.45, "HSE06": 2.89}, {"member": "cell 7, site 105, O 82 (In2Zn2)", "note": "Its form leaves a lasting rearrangement of the film. Its form is of a sort that usually isn't the lowest at this charge.", "r²SCAN": 4.91, "LAK": 4.64, "HSE06": 5.12}, {"member": "cell 7, site 113, O 113 (InGaZn)", "note": "Its form is of a sort that usually isn't the lowest at this charge.", "r²SCAN": 4.49, "LAK": 4.2, "HSE06": 4.77}, {"member": "cell 7, site 159, O 152 (InZn2)", "note": "Its form is of a sort that usually isn't the lowest at this charge.", "r²SCAN": 5.91, "LAK": 5.48, "HSE06": 6.09}, {"member": "cell 7, site 71, O 103 (InZn2)", "note": "Its form is of a sort that usually isn't the lowest at this charge.", "r²SCAN": 4.48, "LAK": 4.19, "HSE06": 4.62}], "agreement": {"margin": 0.02, "all methods": {"on_each_member's_sign": {"disagree": 0}, "on_each_pair's_order": {"agree": 360, "disagree": 9, "too_close_to_tell": 9}}, "LAK against r²SCAN": {"on_each_member's_sign": {"disagree": 0}, "on_each_pair's_order": {"agree": 366, "disagree": 5, "too_close_to_tell": 7}, "mean_difference": -0.233, "mean_absolute_difference_as_percent_of_the_mean_size": 6.0, "mean_absolute_difference_in_changes_between_members_as_percent_of_their_mean_size": 9.9}, "HSE06 against r²SCAN": {"on_each_member's_sign": {"disagree": 0}, "on_each_pair's_order": {"agree": 368, "disagree": 2, "too_close_to_tell": 8}, "mean_difference": 0.156, "mean_absolute_difference_as_percent_of_the_mean_size": 4.1, "mean_absolute_difference_in_changes_between_members_as_percent_of_their_mean_size": 8.1}}}, {"quantity": "the size of ¹⁷O's C_Q at a hydroxyl's O at charge −1 (with two electrons trapped on metals), in MHz", "methods_and_checks": ["Plane-wave PAW DFT in VASP 6.6.1, with the potentials In_d, Ga_d_GW, Zn, O and H, at 450 eV, in a periodic amorphous cell of about 72 metal atoms, made self-consistent at the one k-point (¼, ¼, ¼). Each run begins with a rough one in PBEsol, which in a charged cell gives a BRMIX warning, as it starts from neutral atoms. Every run is a single point at a structure that r²SCAN relaxed in our DFT code, in a cell that a learned potential had quenched. A defect's structure is a minimum from a search about one site. It needn't be the lowest there, nor its charge the stable one. The cell has one defect for about 100 O, and a uniform background cancels any charge. Its O are matched to the perfect film's by the least movement, which also names any vacant site, and a distance from the defect is from the nearest of that site and its H. r²SCAN and LAK are meta-GGAs, and HSE06 is a screened hybrid. A quadrupole coupling, as NMR sees it, is C_Q = eQV_zz/h, where V_zz is the largest principal value in size of the electric field gradient at the nucleus, with the atoms at rest and no spin. η is that tensor's asymmetry, from 0 to 1, and near 1 the sign of C_Q means little. Q is 2.85783 for ²H, −25.58 for ¹⁷O, 772 for ¹¹⁵In, 107 for ⁷¹Ga and 122 for ⁶⁷Zn, in mb (Pyykkö, Mol. Phys. 116, 1328, 2018), the last good to 8%. The cores are frozen, so their polarisation is left out. The atoms described are any H, any hydroxyl's O, the nearest metal to any H on metal and, where electrons are trapped, the nearby metal or pair of metals whose spheres gain most s electrons in r²SCAN. Beside an H, those must also match the metals that hold the electrons in our DFT code. If that leaves no O or no metal, the most changed one is added, which is that within 4 Å whose 1s level the defect moves most, up or down. In, Ga and Zn count as bonded to O within 2.65, 2.35 and 2.5 Å, and to H within 2.45, 2.2 and 2.25, and H to O within 1.3. Against PySCF's r²SCAN with all electrons in 11 small molecules, the gradients at In, Ga and Zn were on average 10 to 12% too small with the usual potentials, and 2 to 4% with semicore ones, which free the next s and p shells. With either they were about 4% too small at O, and 3% too large at H. In four cells of amorphous InGaZnO₄, semicore potentials raised In's by 10%, Ga's by 9% and Zn's by 4%. No value here is corrected for that. In five defects' cells with the usual potentials, a cutoff of 600 eV or four k-points moved an element's in r²SCAN by under 1% on average. No larger cell was tried, and no second code has repeated a film. Against seven measured couplings of Zn, Ga and O in crystalline oxides and hydroxides, r²SCAN's median miss was 20%, which misses our bar of 15%, LAK's 20% and HSE06's 18%. r²SCAN's were 20 to 26% too small at three Ga, 43% at the one Zn, and up to 17% too large at three O. With semicore potentials, which we tried afterwards, its median miss was 18%. We found none at In or H, or in a film."], "members": [{"member": "cell 1, site 73, O 73 (InZn2)", "note": "Its form is shallow in r²SCAN, and may ionise in a larger cell. Its form leaves a lasting rearrangement of the film. Its form is of a sort that in HSE06 is almost never as stable as charge +1, except in Ga-rich films with no In.", "r²SCAN": 5.69, "LAK": 6.09, "HSE06": 5.65}, {"member": "cell 1, site 77, O 139 (In2Zn)", "note": "Its form is shallow in r²SCAN, and may ionise in a larger cell. Its form is of a sort that in HSE06 is almost never as stable as charge +1, except in Ga-rich films with no In.", "r²SCAN": 5.62, "LAK": 5.92, "HSE06": 5.72}, {"member": "cell 1, site 81, O 148 (GaZn2)", "note": "Its form is of a sort that in HSE06 is almost never as stable as charge +1, except in Ga-rich films with no In.", "r²SCAN": 4.0, "LAK": 3.99, "HSE06": 4.1}, {"note": "Its form is shallow in r²SCAN, and may ionise in a larger cell. Its form leaves a lasting rearrangement of the film. Its form is of a sort that in HSE06 is almost never as stable as charge +1, except in Ga-rich films with no In."}, {"member": "cell 2, site 106, O 159 (InZn)", "note": "Its form is shallow in r²SCAN, and may ionise in a larger cell. Its form leaves a lasting rearrangement of the film. Its form is of a sort that in HSE06 is almost never as stable as charge +1, except in Ga-rich films with no In.", "r²SCAN": 6.88, "LAK": 7.31, "HSE06": 6.87}, {"member": "cell 2, site 87, O 122 (InZn2)", "note": "Its form leaves a lasting rearrangement of the film. Its form is of a sort that in HSE06 is almost never as stable as charge +1, except in Ga-rich films with no In.", "r²SCAN": 4.5, "LAK": 4.69, "HSE06": 4.52}, {"member": "cell 2, site 93, O 123 (In2Ga)", "note": "Its form is of a sort that in HSE06 is almost never as stable as charge +1, except in Ga-rich films with no In.", "r²SCAN": 4.84, "LAK": 5.18, "HSE06": 4.82}, {"member": "cell 2, site 97, O 123 (In2Ga)", "note": "Its form is shallow in r²SCAN, and may ionise in a larger cell. Its form is of a sort that in HSE06 is almost never as stable as charge +1, except in Ga-rich films with no In.", "r²SCAN": 5.08, "LAK": 5.48, "HSE06": 4.99}, {"member": "cell 3, site 115, O 120 (In2)", "note": "Its form is shallow in r²SCAN, and may ionise in a larger cell. Its form leaves a lasting rearrangement of the film. Its form lies over another that a wider search found at its site. Its form is of a sort that in HSE06 is almost never as stable as charge +1, except in Ga-rich films with no In.", "r²SCAN": 6.74, "LAK": 7.08, "HSE06": 6.71}, {"member": "cell 3, site 115, from a search of the whole cell, O 120 (In2)", "note": "Its form is shallow in r²SCAN, and may ionise in a larger cell. Its form is of a sort that in HSE06 is almost never as stable as charge +1, except in Ga-rich films with no In.", "r²SCAN": 5.4, "LAK": 5.09}, {"member": "cell 3, site 116, O 133 (InZn)", "note": "Its form leaves a lasting rearrangement of the film. Its form is of a sort that in HSE06 is almost never as stable as charge +1, except in Ga-rich films with no In.", "r²SCAN": 3.97, "LAK": 3.89, "HSE06": 4.08}, {"member": "cell 3, site 140, O 92 (GaZn2)", "note": "Its form leaves a lasting rearrangement of the film. Its form is of a sort that in HSE06 is almost never as stable as charge +1, except in Ga-rich films with no In.", "r²SCAN": 4.39, "LAK": 4.74, "HSE06": 4.41}, {"member": "cell 3, site 75, O 154 (InZn2)", "note": "Its form is shallow in r²SCAN, and may ionise in a larger cell. Its form is of a sort that in HSE06 is almost never as stable as charge +1, except in Ga-rich films with no In.", "r²SCAN": 6.74, "LAK": 7.05, "HSE06": 6.66}, {"note": "Its form is shallow in r²SCAN, and may ionise in a larger cell. Its form leaves a lasting rearrangement of the film. Its form is of a sort that in HSE06 is almost never as stable as charge +1, except in Ga-rich films with no In."}, {"member": "cell 4, site 146, O 121 (Ga2Zn)", "note": "Its form is shallow in r²SCAN, and may ionise in a larger cell. Its form leaves a lasting rearrangement of the film. Its form is of a sort that in HSE06 is almost never as stable as charge +1, except in Ga-rich films with no In.", "r²SCAN": 6.52, "LAK": 6.73, "HSE06": 6.56}, {"member": "cell 4, site 157, O 119 (InGaZn)", "note": "Its form is shallow in r²SCAN, and may ionise in a larger cell. Its form leaves a lasting rearrangement of the film. Its form is of a sort that in HSE06 is almost never as stable as charge +1, except in Ga-rich films with no In. Its form relaxes to another structure in HSE06.", "r²SCAN": 3.75, "LAK": 4.11, "HSE06": 3.77}, {"member": "cell 4, site 93, O 70 (In2Zn)", "note": "Its form leaves a lasting rearrangement of the film. Its form is of a sort that in HSE06 is almost never as stable as charge +1, except in Ga-rich films with no In.", "r²SCAN": 5.45, "HSE06": 5.5}, {"note": "Its form leaves a lasting rearrangement of the film. Its form is of a sort that in HSE06 is almost never as stable as charge +1, except in Ga-rich films with no In."}, {"member": "cell 5, site 126, O 73 (Zn3)", "note": "Its form is shallow in r²SCAN, and may ionise in a larger cell. Its form is of a sort that in HSE06 is almost never as stable as charge +1, except in Ga-rich films with no In.", "r²SCAN": 5.3, "LAK": 5.58, "HSE06": 5.25}, {"member": "cell 5, site 157, O 142 (Zn2)", "note": "Its form is shallow in r²SCAN, and may ionise in a larger cell. Its form leaves a lasting rearrangement of the film. Its form lies over another that a wider search found at its site. Its form is of a sort that in HSE06 is almost never as stable as charge +1, except in Ga-rich films with no In.", "r²SCAN": 5.84, "LAK": 6.06, "HSE06": 5.91}, {"member": "cell 5, site 157, from a search of the whole cell, O 98 (In2Ga)", "note": "Its form is shallow in r²SCAN, and may ionise in a larger cell. Its form leaves a lasting rearrangement of the film. Its form is of a sort that in HSE06 is almost never as stable as charge +1, except in Ga-rich films with no In.", "r²SCAN": 3.19, "LAK": 3.34, "HSE06": 3.22}, {"member": "cell 5, site 159, O 158 (InZn2)", "note": "Its form is shallow in r²SCAN, and may ionise in a larger cell. Its form leaves a lasting rearrangement of the film. Its form lies over another that a wider search found at its site. Its form is of a sort that in HSE06 is almost never as stable as charge +1, except in Ga-rich films with no In.", "r²SCAN": 4.06, "LAK": 4.32, "HSE06": 4.13}, {"note": "Its form leaves a lasting rearrangement of the film. Its form lies over another that a wider search found at its site. Its form is of a sort that in HSE06 is almost never as stable as charge +1, except in Ga-rich films with no In. Its form relaxes to another structure in HSE06.", "r²SCAN": 6.57, "LAK": 6.26, "HSE06": 6.75}, {"note": "Its form leaves a lasting rearrangement of the film. Its form is of a sort that in HSE06 is almost never as stable as charge +1, except in Ga-rich films with no In.", "r²SCAN": 4.86, "LAK": 5.11, "HSE06": 4.93}, {"member": "cell 6, site 78, O 143 (In2Zn)", "note": "Its form is of a sort that in HSE06 is almost never as stable as charge +1, except in Ga-rich films with no In.", "r²SCAN": 4.41, "LAK": 4.57, "HSE06": 4.53}, {"member": "cell 6, site 87, O 146 (In2Zn)", "note": "Its form is shallow in r²SCAN, and may ionise in a larger cell. Its form lies over another that a wider search found at its site. Its form is of a sort that in HSE06 is almost never as stable as charge +1, except in Ga-rich films with no In.", "r²SCAN": 4.6, "LAK": 4.94, "HSE06": 4.63}, {"member": "cell 7, site 105, O 82 (InZn2)", "note": "Its form is shallow in r²SCAN, and may ionise in a larger cell. Its form leaves a lasting rearrangement of the film. Its form lies over another that a wider search found at its site. Its form is of a sort that in HSE06 is almost never as stable as charge +1, except in Ga-rich films with no In.", "r²SCAN": 6.96, "LAK": 7.28, "HSE06": 6.96}, {"member": "cell 7, site 113, O 110 (In2Zn)", "note": "Its form is shallow in r²SCAN, and may ionise in a larger cell. Its form is of a sort that in HSE06 is almost never as stable as charge +1, except in Ga-rich films with no In.", "r²SCAN": 5.24, "LAK": 5.54, "HSE06": 5.25}, {"member": "cell 7, site 159, O 138 (InZn2)", "note": "Its form leaves a lasting rearrangement of the film. Its form is of a sort that in HSE06 is almost never as stable as charge +1, except in Ga-rich films with no In.", "r²SCAN": 7.16, "LAK": 7.47, "HSE06": 7.17}, {"member": "cell 7, site 71, O 77 (In2)", "note": "Its form is shallow in r²SCAN, and may ionise in a larger cell. Its form is of a sort that in HSE06 is almost never as stable as charge +1, except in Ga-rich films with no In.", "r²SCAN": 6.58, "LAK": 6.88, "HSE06": 6.52}]}, {"quantity": "the size of ⁶⁷Zn's C_Q at the nearest metal to an H on metal at charge −1, in MHz", "methods_and_checks": ["Plane-wave PAW DFT in VASP 6.6.1, with the potentials In_d, Ga_d_GW, Zn, O and H, at 450 eV, in a periodic amorphous cell of about 72 metal atoms, made self-consistent at the one k-point (¼, ¼, ¼). Each run begins with a rough one in PBEsol, which in a charged cell gives a BRMIX warning, as it starts from neutral atoms. Every run is a single point at a structure that r²SCAN relaxed in our DFT code, in a cell that a learned potential had quenched. A defect's structure is a minimum from a search about one site. It needn't be the lowest there, nor its charge the stable one. The cell has one defect for about 100 O, and a uniform background cancels any charge. Its O are matched to the perfect film's by the least movement, which also names any vacant site, and a distance from the defect is from the nearest of that site and its H. r²SCAN and LAK are meta-GGAs, and HSE06 is a screened hybrid. A quadrupole coupling, as NMR sees it, is C_Q = eQV_zz/h, where V_zz is the largest principal value in size of the electric field gradient at the nucleus, with the atoms at rest and no spin. η is that tensor's asymmetry, from 0 to 1, and near 1 the sign of C_Q means little. Q is 2.85783 for ²H, −25.58 for ¹⁷O, 772 for ¹¹⁵In, 107 for ⁷¹Ga and 122 for ⁶⁷Zn, in mb (Pyykkö, Mol. Phys. 116, 1328, 2018), the last good to 8%. The cores are frozen, so their polarisation is left out. The atoms described are any H, any hydroxyl's O, the nearest metal to any H on metal and, where electrons are trapped, the nearby metal or pair of metals whose spheres gain most s electrons in r²SCAN. Beside an H, those must also match the metals that hold the electrons in our DFT code. If that leaves no O or no metal, the most changed one is added, which is that within 4 Å whose 1s level the defect moves most, up or down. In, Ga and Zn count as bonded to O within 2.65, 2.35 and 2.5 Å, and to H within 2.45, 2.2 and 2.25, and H to O within 1.3. Against PySCF's r²SCAN with all electrons in 11 small molecules, the gradients at In, Ga and Zn were on average 10 to 12% too small with the usual potentials, and 2 to 4% with semicore ones, which free the next s and p shells. With either they were about 4% too small at O, and 3% too large at H. In four cells of amorphous InGaZnO₄, semicore potentials raised In's by 10%, Ga's by 9% and Zn's by 4%. No value here is corrected for that. In five defects' cells with the usual potentials, a cutoff of 600 eV or four k-points moved an element's in r²SCAN by under 1% on average. No larger cell was tried, and no second code has repeated a film. Against seven measured couplings of Zn, Ga and O in crystalline oxides and hydroxides, r²SCAN's median miss was 20%, which misses our bar of 15%, LAK's 20% and HSE06's 18%. r²SCAN's were 20 to 26% too small at three Ga, 43% at the one Zn, and up to 17% too large at three O. With semicore potentials, which we tried afterwards, its median miss was 18%. We found none at In or H, or in a film."], "members": [{"member": "cell 1, site 73, Zn 45 (3 O and 1 H)", "note": "Its form is of a sort that usually isn't the lowest at this charge.", "r²SCAN": 9.9, "LAK": 10.0, "HSE06": 9.6}, {"member": "cell 1, site 81, Zn 60 (4 O and 1 H)", "note": "Its form is of a sort that usually isn't the lowest at this charge.", "r²SCAN": 14.8, "LAK": 15.5, "HSE06": 15.8}, {"member": "cell 1, site 93, Zn 67 (3 O and 1 H)", "note": "Its form leaves a lasting rearrangement of the film. Its form is of a sort that usually isn't the lowest at this charge.", "r²SCAN": 19.4, "LAK": 19.8, "HSE06": 20.0}, {"member": "cell 2, site 106, Zn 57 (3 O and 1 H)", "note": "Its form is of a sort that usually isn't the lowest at this charge.", "r²SCAN": 18.3, "LAK": 18.5, "HSE06": 19.0}, {"member": "cell 2, site 87, Zn 42 (4 O and 1 H)", "note": "Its form leaves a lasting rearrangement of the film. Its form is of a sort that usually isn't the lowest at this charge.", "r²SCAN": 19.4, "HSE06": 19.8}, {"member": "cell 2, site 93, Zn 59 (3 O and 1 H)", "note": "Its form leaves a lasting rearrangement of the film. Its form is of a sort that usually isn't the lowest at this charge.", "r²SCAN": 14.8, "HSE06": 15.4}, {"member": "cell 3, site 116, Zn 59 (3 O and 1 H)", "note": "Its form is of a sort that usually isn't the lowest at this charge.", "r²SCAN": 21.8, "LAK": 21.9, "HSE06": 22.7}, {"member": "cell 3, site 140, Zn 47 (3 O and 1 H)", "note": "Its form leaves a lasting rearrangement of the film. Its form is of a sort that usually isn't the lowest at this charge.", "r²SCAN": 37.5, "LAK": 38.1, "HSE06": 39.5}, {"member": "cell 4, site 146, Zn 45 (3 O and 1 H)", "note": "Its form is of a sort that usually isn't the lowest at this charge.", "r²SCAN": 18.9, "LAK": 19.3, "HSE06": 19.5}, {"member": "cell 5, site 159, Zn 49 (3 O and 1 H)", "note": "Its form is of a sort that usually isn't the lowest at this charge.", "r²SCAN": 12.6, "LAK": 12.9, "HSE06": 13.2}, {"note": "Its form is of a sort that usually isn't the lowest at this charge.", "r²SCAN": 14.7, "LAK": 15.1, "HSE06": 15.6}, {"member": "cell 6, site 137, Zn 64 (3 O and 1 H)", "note": "Its form is of a sort that usually isn't the lowest at this charge.", "r²SCAN": 21.0}, {"member": "cell 6, site 78, Zn 49 (4 O and 1 H)", "note": "Its form is of a sort that usually isn't the lowest at this charge.", "r²SCAN": 34.1, "LAK": 34.5, "HSE06": 36.2}, {"member": "cell 6, site 87, Zn 55 (3 O and 1 H)", "note": "Its form is of a sort that usually isn't the lowest at this charge.", "r²SCAN": 5.1, "LAK": 5.3, "HSE06": 5.5}, {"member": "cell 7, site 113, Zn 66 (3 O and 1 H)", "note": "Its form is of a sort that usually isn't the lowest at this charge.", "r²SCAN": 21.3, "LAK": 21.8, "HSE06": 22.4}, {"member": "cell 7, site 159, Zn 69 (4 O and 1 H)", "note": "Its form is of a sort that usually isn't the lowest at this charge.", "r²SCAN": 25.5, "LAK": 26.2, "HSE06": 26.3}]}, {"quantity": "the size of ⁷¹Ga's C_Q at the nearest metal to an H on metal at charge −1, in MHz", "methods_and_checks": ["Plane-wave PAW DFT in VASP 6.6.1, with the potentials In_d, Ga_d_GW, Zn, O and H, at 450 eV, in a periodic amorphous cell of about 72 metal atoms, made self-consistent at the one k-point (¼, ¼, ¼). Each run begins with a rough one in PBEsol, which in a charged cell gives a BRMIX warning, as it starts from neutral atoms. Every run is a single point at a structure that r²SCAN relaxed in our DFT code, in a cell that a learned potential had quenched. A defect's structure is a minimum from a search about one site. It needn't be the lowest there, nor its charge the stable one. The cell has one defect for about 100 O, and a uniform background cancels any charge. Its O are matched to the perfect film's by the least movement, which also names any vacant site, and a distance from the defect is from the nearest of that site and its H. r²SCAN and LAK are meta-GGAs, and HSE06 is a screened hybrid. A quadrupole coupling, as NMR sees it, is C_Q = eQV_zz/h, where V_zz is the largest principal value in size of the electric field gradient at the nucleus, with the atoms at rest and no spin. η is that tensor's asymmetry, from 0 to 1, and near 1 the sign of C_Q means little. Q is 2.85783 for ²H, −25.58 for ¹⁷O, 772 for ¹¹⁵In, 107 for ⁷¹Ga and 122 for ⁶⁷Zn, in mb (Pyykkö, Mol. Phys. 116, 1328, 2018), the last good to 8%. The cores are frozen, so their polarisation is left out. The atoms described are any H, any hydroxyl's O, the nearest metal to any H on metal and, where electrons are trapped, the nearby metal or pair of metals whose spheres gain most s electrons in r²SCAN. Beside an H, those must also match the metals that hold the electrons in our DFT code. If that leaves no O or no metal, the most changed one is added, which is that within 4 Å whose 1s level the defect moves most, up or down. In, Ga and Zn count as bonded to O within 2.65, 2.35 and 2.5 Å, and to H within 2.45, 2.2 and 2.25, and H to O within 1.3. Against PySCF's r²SCAN with all electrons in 11 small molecules, the gradients at In, Ga and Zn were on average 10 to 12% too small with the usual potentials, and 2 to 4% with semicore ones, which free the next s and p shells. With either they were about 4% too small at O, and 3% too large at H. In four cells of amorphous InGaZnO₄, semicore potentials raised In's by 10%, Ga's by 9% and Zn's by 4%. No value here is corrected for that. In five defects' cells with the usual potentials, a cutoff of 600 eV or four k-points moved an element's in r²SCAN by under 1% on average. No larger cell was tried, and no second code has repeated a film. Against seven measured couplings of Zn, Ga and O in crystalline oxides and hydroxides, r²SCAN's median miss was 20%, which misses our bar of 15%, LAK's 20% and HSE06's 18%. r²SCAN's were 20 to 26% too small at three Ga, 43% at the one Zn, and up to 17% too large at three O. With semicore potentials, which we tried afterwards, its median miss was 18%. We found none at In or H, or in a film."], "members": [{"member": "cell 1, site 77, Ga 30 (4 O and 1 H)", "note": "Its form is of a sort that usually isn't the lowest at this charge.", "r²SCAN": 10.0, "LAK": 9.7, "HSE06": 10.3}, {"member": "cell 3, site 75, Ga 34 (3 O and 1 H)", "note": "Its form is of a sort that usually isn't the lowest at this charge.", "r²SCAN": 10.2, "LAK": 10.1, "HSE06": 10.6}, {"member": "cell 4, site 157, Ga 32 (4 O and 1 H)", "note": "Its form is of a sort that usually isn't the lowest at this charge.", "r²SCAN": 20.5, "LAK": 20.7, "HSE06": 21.3}, {"note": "Its form leaves a lasting rearrangement of the film. Its form is of a sort that usually isn't the lowest at this charge.", "r²SCAN": 22.7, "LAK": 23.0, "HSE06": 23.5}, {"member": "cell 5, site 126, Ga 38 (4 O and 1 H)", "note": "Its form leaves a lasting rearrangement of the film. Its form is of a sort that usually isn't the lowest at this charge.", "r²SCAN": 16.8, "LAK": 17.1, "HSE06": 17.3}], "agreement": {"margin": 0.2, "all methods": {"on_each_member's_sign": {"agree": 5, "disagree": 0}, "on_each_pair's_order": {"agree": 9, "disagree": 0, "too_close_to_tell": 1}}, "LAK against r²SCAN": {"on_each_member's_sign": {"agree": 5, "disagree": 0}, "on_each_pair's_order": {"agree": 9, "disagree": 0, "too_close_to_tell": 1}, "mean_difference": 0.08, "mean_absolute_difference_as_percent_of_the_mean_size": 1.5, "mean_absolute_difference_in_changes_between_members_as_percent_of_their_mean_size": 4.5}, "HSE06 against r²SCAN": {"on_each_member's_sign": {"agree": 5, "disagree": 0}, "on_each_pair's_order": {"agree": 9, "disagree": 0, "too_close_to_tell": 1}, "mean_difference": 0.56, "mean_absolute_difference_as_percent_of_the_mean_size": 3.5, "mean_absolute_difference_in_changes_between_members_as_percent_of_their_mean_size": 3.9}}}, {"quantity": "the size of ¹¹⁵In's C_Q at the most changed metal within 4 Å at charge +1, in MHz", "methods_and_checks": ["Plane-wave PAW DFT in VASP 6.6.1, with the potentials In_d, Ga_d_GW, Zn, O and H, at 450 eV, in a periodic amorphous cell of about 72 metal atoms, made self-consistent at the one k-point (¼, ¼, ¼). Each run begins with a rough one in PBEsol, which in a charged cell gives a BRMIX warning, as it starts from neutral atoms. Every run is a single point at a structure that r²SCAN relaxed in our DFT code, in a cell that a learned potential had quenched. A defect's structure is a minimum from a search about one site. It needn't be the lowest there, nor its charge the stable one. The cell has one defect for about 100 O, and a uniform background cancels any charge. Its O are matched to the perfect film's by the least movement, which also names any vacant site, and a distance from the defect is from the nearest of that site and its H. r²SCAN and LAK are meta-GGAs, and HSE06 is a screened hybrid. A quadrupole coupling, as NMR sees it, is C_Q = eQV_zz/h, where V_zz is the largest principal value in size of the electric field gradient at the nucleus, with the atoms at rest and no spin. η is that tensor's asymmetry, from 0 to 1, and near 1 the sign of C_Q means little. Q is 2.85783 for ²H, −25.58 for ¹⁷O, 772 for ¹¹⁵In, 107 for ⁷¹Ga and 122 for ⁶⁷Zn, in mb (Pyykkö, Mol. Phys. 116, 1328, 2018), the last good to 8%. The cores are frozen, so their polarisation is left out. The atoms described are any H, any hydroxyl's O, the nearest metal to any H on metal and, where electrons are trapped, the nearby metal or pair of metals whose spheres gain most s electrons in r²SCAN. Beside an H, those must also match the metals that hold the electrons in our DFT code. If that leaves no O or no metal, the most changed one is added, which is that within 4 Å whose 1s level the defect moves most, up or down. In, Ga and Zn count as bonded to O within 2.65, 2.35 and 2.5 Å, and to H within 2.45, 2.2 and 2.25, and H to O within 1.3. Against PySCF's r²SCAN with all electrons in 11 small molecules, the gradients at In, Ga and Zn were on average 10 to 12% too small with the usual potentials, and 2 to 4% with semicore ones, which free the next s and p shells. With either they were about 4% too small at O, and 3% too large at H. In four cells of amorphous InGaZnO₄, semicore potentials raised In's by 10%, Ga's by 9% and Zn's by 4%. No value here is corrected for that. In five defects' cells with the usual potentials, a cutoff of 600 eV or four k-points moved an element's in r²SCAN by under 1% on average. No larger cell was tried, and no second code has repeated a film. Against seven measured couplings of Zn, Ga and O in crystalline oxides and hydroxides, r²SCAN's median miss was 20%, which misses our bar of 15%, LAK's 20% and HSE06's 18%. r²SCAN's were 20 to 26% too small at three Ga, 43% at the one Zn, and up to 17% too large at three O. With semicore potentials, which we tried afterwards, its median miss was 18%. We found none at In or H, or in a film."], "members": [{"member": "cell 1, site 77, In 15 (5 O)", "r²SCAN": 338.0, "LAK": 334.0, "HSE06": 357.0}, {"member": "cell 2, site 106, In 25 (5 O)", "note": "Its form leaves a lasting rearrangement of the film. Its form lies over another that a wider search found at its site.", "r²SCAN": 159.0, "LAK": 157.0, "HSE06": 171.0}, {"member": "cell 3, site 115, In 2 (6 O)", "r²SCAN": 136.0, "LAK": 133.0, "HSE06": 142.0}, {"member": "cell 3, site 116, In 1 (6 O)", "r²SCAN": 180.0, "LAK": 177.0, "HSE06": 191.0}, {"member": "cell 4, site 157, In 26 (6 O)", "r²SCAN": 177.0, "LAK": 173.0, "HSE06": 183.0}, {"member": "cell 4, site 93, In 19 (5 O)", "note": "Its form lies over another that a wider search found at its site.", "r²SCAN": 295.0, "LAK": 293.0, "HSE06": 317.0}, {"member": "cell 4, site 93, from a later search, In 19 (5 O)", "r²SCAN": 186.0, "LAK": 183.0}, {"member": "cell 5, site 159, from a later search, In 8 (5 O)", "note": "Its form leaves a lasting rearrangement of the film. Its form lies over another that a wider search found at its site.", "r²SCAN": 378.0, "LAK": 375.0, "HSE06": 402.0}, {"member": "cell 6, site 87, In 3 (5 O)", "note": "Its form leaves a lasting rearrangement of the film.", "r²SCAN": 223.0, "LAK": 221.0, "HSE06": 236.0}, {"member": "cell 7, site 113, In 2 (6 O)", "r²SCAN": 152.0, "LAK": 151.0, "HSE06": 160.0}, {"member": "cell 7, site 159, In 12 (4 O)", "r²SCAN": 223.0, "HSE06": 234.0}, {"member": "cell 7, site 71, In 7 (6 O)", "note": "Its form leaves a lasting rearrangement of the film.", "r²SCAN": 275.0, "LAK": 273.0, "HSE06": 290.0}]}, {"quantity": "the size of ⁶⁷Zn's C_Q at a metal with a share of the trapped electrons at charge −1 (with two electrons trapped on metals), in MHz", "methods_and_checks": ["Plane-wave PAW DFT in VASP 6.6.1, with the potentials In_d, Ga_d_GW, Zn, O and H, at 450 eV, in a periodic amorphous cell of about 72 metal atoms, made self-consistent at the one k-point (¼, ¼, ¼). Each run begins with a rough one in PBEsol, which in a charged cell gives a BRMIX warning, as it starts from neutral atoms. Every run is a single point at a structure that r²SCAN relaxed in our DFT code, in a cell that a learned potential had quenched. A defect's structure is a minimum from a search about one site. It needn't be the lowest there, nor its charge the stable one. The cell has one defect for about 100 O, and a uniform background cancels any charge. Its O are matched to the perfect film's by the least movement, which also names any vacant site, and a distance from the defect is from the nearest of that site and its H. r²SCAN and LAK are meta-GGAs, and HSE06 is a screened hybrid. A quadrupole coupling, as NMR sees it, is C_Q = eQV_zz/h, where V_zz is the largest principal value in size of the electric field gradient at the nucleus, with the atoms at rest and no spin. η is that tensor's asymmetry, from 0 to 1, and near 1 the sign of C_Q means little. Q is 2.85783 for ²H, −25.58 for ¹⁷O, 772 for ¹¹⁵In, 107 for ⁷¹Ga and 122 for ⁶⁷Zn, in mb (Pyykkö, Mol. Phys. 116, 1328, 2018), the last good to 8%. The cores are frozen, so their polarisation is left out. The atoms described are any H, any hydroxyl's O, the nearest metal to any H on metal and, where electrons are trapped, the nearby metal or pair of metals whose spheres gain most s electrons in r²SCAN. Beside an H, those must also match the metals that hold the electrons in our DFT code. If that leaves no O or no metal, the most changed one is added, which is that within 4 Å whose 1s level the defect moves most, up or down. In, Ga and Zn count as bonded to O within 2.65, 2.35 and 2.5 Å, and to H within 2.45, 2.2 and 2.25, and H to O within 1.3. Against PySCF's r²SCAN with all electrons in 11 small molecules, the gradients at In, Ga and Zn were on average 10 to 12% too small with the usual potentials, and 2 to 4% with semicore ones, which free the next s and p shells. With either they were about 4% too small at O, and 3% too large at H. In four cells of amorphous InGaZnO₄, semicore potentials raised In's by 10%, Ga's by 9% and Zn's by 4%. No value here is corrected for that. In five defects' cells with the usual potentials, a cutoff of 600 eV or four k-points moved an element's in r²SCAN by under 1% on average. No larger cell was tried, and no second code has repeated a film. Against seven measured couplings of Zn, Ga and O in crystalline oxides and hydroxides, r²SCAN's median miss was 20%, which misses our bar of 15%, LAK's 20% and HSE06's 18%. r²SCAN's were 20 to 26% too small at three Ga, 43% at the one Zn, and up to 17% too large at three O. With semicore potentials, which we tried afterwards, its median miss was 18%. We found none at In or H, or in a film."], "members": [{"member": "cell 1, site 77, Zn 44 (3 O)", "note": "Its form is shallow in r²SCAN, and may ionise in a larger cell. Its form is of a sort that in HSE06 is almost never as stable as charge +1, except in Ga-rich films with no In.", "r²SCAN": 15.8, "LAK": 16.3}, {"member": "cell 1, site 93, Zn 50 (3 O)", "note": "Its form is shallow in r²SCAN, and may ionise in a larger cell. Its form leaves a lasting rearrangement of the film. Its form is of a sort that in HSE06 is almost never as stable as charge +1, except in Ga-rich films with no In."}, {"member": "cell 2, site 87, Zn 57 (3 O)", "note": "Its form leaves a lasting rearrangement of the film. Its form is of a sort that in HSE06 is almost never as stable as charge +1, except in Ga-rich films with no In.", "LAK": 22.9, "HSE06": 23.4}, {"member": "cell 3, site 115, from a search of the whole cell, Zn 57 (3 O)", "note": "Its form is shallow in r²SCAN, and may ionise in a larger cell. Its form is of a sort that in HSE06 is almost never as stable as charge +1, except in Ga-rich films with no In.", "LAK": 16.4, "HSE06": 16.5}, {"member": "cell 3, site 115, from a search of the whole cell, Zn 59 (4 O)", "note": "Its form is shallow in r²SCAN, and may ionise in a larger cell. Its form is of a sort that in HSE06 is almost never as stable as charge +1, except in Ga-rich films with no In.", "r²SCAN": 21.1, "LAK": 20.2, "HSE06": 20.1}, {"member": "cell 3, site 140, Zn 46 (3 O)", "note": "Its form leaves a lasting rearrangement of the film. Its form is of a sort that in HSE06 is almost never as stable as charge +1, except in Ga-rich films with no In.", "r²SCAN": 14.1}, {"member": "cell 3, site 140, Zn 47 (3 O)", "note": "Its form leaves a lasting rearrangement of the film. Its form is of a sort that in HSE06 is almost never as stable as charge +1, except in Ga-rich films with no In.", "r²SCAN": 24.5, "LAK": 25.0, "HSE06": 25.1}, {"member": "cell 3, site 75, Zn 53 (3 O)", "note": "Its form is shallow in r²SCAN, and may ionise in a larger cell. Its form is of a sort that in HSE06 is almost never as stable as charge +1, except in Ga-rich films with no In.", "r²SCAN": 11.4, "LAK": 12.3, "HSE06": 12.2}, {"note": "Its form is shallow in r²SCAN, and may ionise in a larger cell. Its form leaves a lasting rearrangement of the film. Its form is of a sort that in HSE06 is almost never as stable as charge +1, except in Ga-rich films with no In."}, {"member": "cell 4, site 93, Zn 48 (3 O)", "note": "Its form leaves a lasting rearrangement of the film. Its form is of a sort that in HSE06 is almost never as stable as charge +1, except in Ga-rich films with no In.", "r²SCAN": 28.3, "LAK": 29.2, "HSE06": 29.2}, {"member": "cell 4, site 93, Zn 63 (3 O)", "note": "Its form leaves a lasting rearrangement of the film. Its form is of a sort that in HSE06 is almost never as stable as charge +1, except in Ga-rich films with no In.", "r²SCAN": 31.6, "LAK": 32.4, "HSE06": 32.8}, {"member": "cell 5, site 159, Zn 63 (3 O)", "note": "Its form is shallow in r²SCAN, and may ionise in a larger cell. Its form leaves a lasting rearrangement of the film. Its form lies over another that a wider search found at its site. Its form is of a sort that in HSE06 is almost never as stable as charge +1, except in Ga-rich films with no In.", "r²SCAN": 21.2, "LAK": 21.8, "HSE06": 21.8}, {"member": "cell 7, site 105, Zn 59 (3 O)", "note": "Its form is shallow in r²SCAN, and may ionise in a larger cell. Its form leaves a lasting rearrangement of the film. Its form lies over another that a wider search found at its site. Its form is of a sort that in HSE06 is almost never as stable as charge +1, except in Ga-rich films with no In.", "r²SCAN": 26.9, "LAK": 27.7, "HSE06": 27.8}]}, {"quantity": "the size of ⁶⁷Zn's C_Q at the most changed metal within 4 Å at charge +1, in MHz", "methods_and_checks": ["Plane-wave PAW DFT in VASP 6.6.1, with the potentials In_d, Ga_d_GW, Zn, O and H, at 450 eV, in a periodic amorphous cell of about 72 metal atoms, made self-consistent at the one k-point (¼, ¼, ¼). Each run begins with a rough one in PBEsol, which in a charged cell gives a BRMIX warning, as it starts from neutral atoms. Every run is a single point at a structure that r²SCAN relaxed in our DFT code, in a cell that a learned potential had quenched. A defect's structure is a minimum from a search about one site. It needn't be the lowest there, nor its charge the stable one. The cell has one defect for about 100 O, and a uniform background cancels any charge. Its O are matched to the perfect film's by the least movement, which also names any vacant site, and a distance from the defect is from the nearest of that site and its H. r²SCAN and LAK are meta-GGAs, and HSE06 is a screened hybrid. A quadrupole coupling, as NMR sees it, is C_Q = eQV_zz/h, where V_zz is the largest principal value in size of the electric field gradient at the nucleus, with the atoms at rest and no spin. η is that tensor's asymmetry, from 0 to 1, and near 1 the sign of C_Q means little. Q is 2.85783 for ²H, −25.58 for ¹⁷O, 772 for ¹¹⁵In, 107 for ⁷¹Ga and 122 for ⁶⁷Zn, in mb (Pyykkö, Mol. Phys. 116, 1328, 2018), the last good to 8%. The cores are frozen, so their polarisation is left out. The atoms described are any H, any hydroxyl's O, the nearest metal to any H on metal and, where electrons are trapped, the nearby metal or pair of metals whose spheres gain most s electrons in r²SCAN. Beside an H, those must also match the metals that hold the electrons in our DFT code. If that leaves no O or no metal, the most changed one is added, which is that within 4 Å whose 1s level the defect moves most, up or down. In, Ga and Zn count as bonded to O within 2.65, 2.35 and 2.5 Å, and to H within 2.45, 2.2 and 2.25, and H to O within 1.3. Against PySCF's r²SCAN with all electrons in 11 small molecules, the gradients at In, Ga and Zn were on average 10 to 12% too small with the usual potentials, and 2 to 4% with semicore ones, which free the next s and p shells. With either they were about 4% too small at O, and 3% too large at H. In four cells of amorphous InGaZnO₄, semicore potentials raised In's by 10%, Ga's by 9% and Zn's by 4%. No value here is corrected for that. In five defects' cells with the usual potentials, a cutoff of 600 eV or four k-points moved an element's in r²SCAN by under 1% on average. No larger cell was tried, and no second code has repeated a film. Against seven measured couplings of Zn, Ga and O in crystalline oxides and hydroxides, r²SCAN's median miss was 20%, which misses our bar of 15%, LAK's 20% and HSE06's 18%. r²SCAN's were 20 to 26% too small at three Ga, 43% at the one Zn, and up to 17% too large at three O. With semicore potentials, which we tried afterwards, its median miss was 18%. We found none at In or H, or in a film."], "members": [{"member": "cell 1, site 93, Zn 60 (4 O)", "r²SCAN": 26.5, "LAK": 26.9, "HSE06": 27.9}, {"member": "cell 2, site 87, Zn 67 (4 O)", "note": "Its form lies over another that a wider search found at its site.", "LAK": 17.1, "HSE06": 17.4}, {"member": "cell 2, site 93, Zn 53 (4 O)", "r²SCAN": 11.7, "LAK": 12.0, "HSE06": 12.1}, {"member": "cell 3, site 140, Zn 42 (4 O)", "note": "Its form relaxes to another structure in HSE06.", "LAK": 16.3, "HSE06": 16.5}, {"member": "cell 3, site 75, Zn 62 (4 O)", "r²SCAN": 26.8, "LAK": 27.3, "HSE06": 27.1}, {"note": "Its form leaves a lasting rearrangement of the film.", "r²SCAN": 27.4, "LAK": 27.9, "HSE06": 28.2}, {"member": "cell 4, site 146, Zn 44 (4 O)", "r²SCAN": 23.6, "LAK": 24.1, "HSE06": 24.2}, {"r²SCAN": 30.9, "LAK": 31.5, "HSE06": 31.0}, {"member": "cell 5, site 126, Zn 52 (4 O)", "note": "Its form leaves a lasting rearrangement of the film.", "LAK": 24.2}, {"member": "cell 5, site 159, Zn 65 (4 O)", "note": "Its form lies over another that a wider search found at its site.", "LAK": 24.8, "HSE06": 25.9}, {"r²SCAN": 23.8, "LAK": 24.2, "HSE06": 24.2}, {"member": "cell 6, site 137, Zn 51 (4 O)", "r²SCAN": 22.2, "LAK": 22.6, "HSE06": 23.1}, {"member": "cell 6, site 78, Zn 59 (4 O)", "r²SCAN": 13.5, "LAK": 13.6, "HSE06": 14.1}, {"member": "cell 7, site 105, Zn 50 (4 O)", "note": "Its form leaves a lasting rearrangement of the film.", "r²SCAN": 17.5, "LAK": 17.9, "HSE06": 18.0}]}, {"quantity": "the size of ¹¹⁵In's C_Q at the nearest metal to an H on metal at charge −1, in MHz", "methods_and_checks": ["Plane-wave PAW DFT in VASP 6.6.1, with the potentials In_d, Ga_d_GW, Zn, O and H, at 450 eV, in a periodic amorphous cell of about 72 metal atoms, made self-consistent at the one k-point (¼, ¼, ¼). Each run begins with a rough one in PBEsol, which in a charged cell gives a BRMIX warning, as it starts from neutral atoms. Every run is a single point at a structure that r²SCAN relaxed in our DFT code, in a cell that a learned potential had quenched. A defect's structure is a minimum from a search about one site. It needn't be the lowest there, nor its charge the stable one. The cell has one defect for about 100 O, and a uniform background cancels any charge. Its O are matched to the perfect film's by the least movement, which also names any vacant site, and a distance from the defect is from the nearest of that site and its H. r²SCAN and LAK are meta-GGAs, and HSE06 is a screened hybrid. A quadrupole coupling, as NMR sees it, is C_Q = eQV_zz/h, where V_zz is the largest principal value in size of the electric field gradient at the nucleus, with the atoms at rest and no spin. η is that tensor's asymmetry, from 0 to 1, and near 1 the sign of C_Q means little. Q is 2.85783 for ²H, −25.58 for ¹⁷O, 772 for ¹¹⁵In, 107 for ⁷¹Ga and 122 for ⁶⁷Zn, in mb (Pyykkö, Mol. Phys. 116, 1328, 2018), the last good to 8%. The cores are frozen, so their polarisation is left out. The atoms described are any H, any hydroxyl's O, the nearest metal to any H on metal and, where electrons are trapped, the nearby metal or pair of metals whose spheres gain most s electrons in r²SCAN. Beside an H, those must also match the metals that hold the electrons in our DFT code. If that leaves no O or no metal, the most changed one is added, which is that within 4 Å whose 1s level the defect moves most, up or down. In, Ga and Zn count as bonded to O within 2.65, 2.35 and 2.5 Å, and to H within 2.45, 2.2 and 2.25, and H to O within 1.3. Against PySCF's r²SCAN with all electrons in 11 small molecules, the gradients at In, Ga and Zn were on average 10 to 12% too small with the usual potentials, and 2 to 4% with semicore ones, which free the next s and p shells. With either they were about 4% too small at O, and 3% too large at H. In four cells of amorphous InGaZnO₄, semicore potentials raised In's by 10%, Ga's by 9% and Zn's by 4%. No value here is corrected for that. In five defects' cells with the usual potentials, a cutoff of 600 eV or four k-points moved an element's in r²SCAN by under 1% on average. No larger cell was tried, and no second code has repeated a film. Against seven measured couplings of Zn, Ga and O in crystalline oxides and hydroxides, r²SCAN's median miss was 20%, which misses our bar of 15%, LAK's 20% and HSE06's 18%. r²SCAN's were 20 to 26% too small at three Ga, 43% at the one Zn, and up to 17% too large at three O. With semicore potentials, which we tried afterwards, its median miss was 18%. We found none at In or H, or in a film."], "members": [{"member": "cell 2, site 97, In 8 (5 O and 1 H)", "note": "Its form is of a sort that usually isn't the lowest at this charge.", "r²SCAN": 335.0, "LAK": 334.0, "HSE06": 350.0}, {"member": "cell 3, site 115, In 2 (6 O and 1 H)", "note": "Its form is of a sort that usually isn't the lowest at this charge. Its form relaxes to another structure in HSE06.", "r²SCAN": 155.0, "LAK": 156.0, "HSE06": 163.0}, {"note": "Its form leaves a lasting rearrangement of the film. Its form is of a sort that usually isn't the lowest at this charge.", "r²SCAN": 119.0, "LAK": 118.0, "HSE06": 124.0}, {"member": "cell 4, site 93, In 23 (4 O and 1 H)", "note": "Its form is of a sort that usually isn't the lowest at this charge.", "r²SCAN": 183.0, "LAK": 184.0, "HSE06": 194.0}, {"member": "cell 5, site 157, In 10 (5 O and 1 H)", "note": "Its form is of a sort that usually isn't the lowest at this charge.", "r²SCAN": 205.0, "LAK": 204.0, "HSE06": 214.0}, {"member": "cell 7, site 105, In 27 (4 O and 1 H)", "note": "Its form leaves a lasting rearrangement of the film. Its form is of a sort that usually isn't the lowest at this charge.", "r²SCAN": 280.0, "LAK": 276.0, "HSE06": 294.0}, {"member": "cell 7, site 71, In 26 (4 O and 1 H)", "note": "Its form is of a sort that usually isn't the lowest at this charge.", "r²SCAN": 210.0, "LAK": 212.0, "HSE06": 221.0}], "agreement": {"margin": 2.0, "all methods": {"on_each_member's_sign": {"agree": 7, "disagree": 0}, "on_each_pair's_order": {"agree": 21, "disagree": 0}}, "LAK against r²SCAN": {"on_each_member's_sign": {"agree": 7, "disagree": 0}, "on_each_pair's_order": {"agree": 21, "disagree": 0}, "mean_difference": -0.429, "mean_absolute_difference_as_percent_of_the_mean_size": 0.7, "mean_absolute_difference_in_changes_between_members_as_percent_of_their_mean_size": 2.6}, "HSE06 against r²SCAN": {"on_each_member's_sign": {"agree": 7, "disagree": 0}, "on_each_pair's_order": {"agree": 21, "disagree": 0}, "mean_difference": 10.4, "mean_absolute_difference_in_changes_between_members_as_percent_of_their_mean_size": 4.8}}}]}